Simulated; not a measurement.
{"material": "Sc in Rh at 450 K", "family": "solutes at the grain boundaries of liners, plugs and other chip metals", "design": {"metal": "Rh", "solute": "Sc", "kelvin": 450}, "subject": "A solute's segregation to high-angle grain boundaries of a metal", "method": "The DFT code: r²SCAN with PAW at 420 eV and Gaussian smearing of 0.2 eV, extrapolated to none, with spin where the host is Co, and a starting spin on solutes that may keep one. One solute lies in a crystal of 96 to 128 atoms, or at one of three high-angle boundaries in a periodic bicrystal of 80 to 112. The learned potential PET-OMat (or PET-MAD, for Ti, and for O and F in Co, Mo and W) picks up to four sites at each, and DFT relaxes them. The boundaries' widths, the harmonic vibrations and the thermal expansion come from such a potential. White and Coghlan's isotherm combines the sites. Each energy is corrected, from DFT's stress, for the strain that the cell would release if the grain could swell or the boundary widen. The boundary's stiffness is the potential's.", "check_against_measurements": {"summary": "No usable free energy of one solute was found measured in any of these metals, so the checks are on others. On fourteen pairs in Cu, Ni, Al, Pt and Nb, the change between two solutes was 0.28 eV off, against 0.46 for predicting no change, and on ten in Fe it was 0.55 against 0.35, mostly since P and S were 1.1 and 0.7 eV too strong, with nearly every large change in the right direction. The measured values were about 0.6 of ours, so the error grows with the strength. Four pairs in hcp metals were checked, which is too few for a verdict. Ca and Y in Mg (−0.37 and −0.25 eV) were near the −0.32 and −0.27 that we derived from single boundaries' profiles (Mouhib 2024, whose own value from the peak is about −0.16, and Robson 2016). Co and Cr in Zr were too strong by 1.2 and 0.5 eV, against tracer diffusion's −0.07 and 0 (Corvalán Moya 2007), and the cause is unchecked. In an as-grown Ru film, which needn't be at equilibrium, one impurity that segregates in our calculation wasn't enriched at the boundaries (Wang and co-workers). Nothing checks the deepest site or the added volume, and the clean boundaries' energies, which the reports print, failed a check against hot metals, by threefold in W and Mo.", "properties": {"free energy of segregation to the boundaries": {"bar": "unchecked", "least_change_taken_as_resolved": "0.7 eV"}}, "failed": {"a clean boundary's energy": "an error in a change of 0.60 in the logarithm, against a bar of 0.30 and 0.50 for predicting no change"}}, "limits": "Three ordered boundaries stand for a polycrystal's. The sites fill independently, so solutes neither attract nor repel one another, beyond their own images 5 to 10 Å away. Whether the solute would dissolve or precipitate isn't tested. A site is set aside if the boundary rebuilds around it and stays so without the solute. In the small cell one grain can slide about 1 Å towards a solute. Such sites are kept, and their number is rough. A solute with no preference comes out near −0.05 eV, since the sites that are counted can make several monolayers. The boundaries in Ti, hcp Co and Au include twins or other boundaries of low energy, since some that are more general rebuild in the potential. r²SCAN in the DFT code gives hcp Co a fault of −75 mJ/m², against a measured 27 (Korner 1983), and magnetises Pd, which is held nonmagnetic here. The causes are unchecked. A solute with spin starts from one state in each cell, and no lower one is sought. In test cells of non-magnetic metals, of which only Cu's had a grain boundary, other starts lowered none by more than 0.13 eV, except Co in Au (0.7 eV). At the twist boundaries of Ti and hcp Co, the k-mesh lacks some of the cell's symmetry along its long axis, which the DFT code may warn of. The effect wasn't measured.", "values": [{"property": "volume that one dissolved atom adds", "value": 4.113, "unit": "Å³"}, {"property": "free energy of segregation to the boundaries", "value": -0.507, "unit": "eV"}, {"property": "segregation energy at the deepest site that was calculated", "value": -0.604, "unit": "eV"}], "free_energy_of_segregation_eV_by_kelvin": {"400": -0.514, "500": -0.5, "600": -0.487, "700": -0.476, "800": -0.468, "900": -0.461}, "report": "Rh is fcc here, with a = 3.800 Å and a bulk modulus of 282 GPa.\nIn the grain, Sc (in place of one Rh, 12 neighbours at 2.71 Å and the next at 3.78) changes the volume by +4.11 Å³, or +30% of one Rh atom's. The learned potential PET-OMat relaxed that cell, and r²SCAN relaxed it further.\nThe energy to move one Sc from the grain to each site, without vibrations, so that a negative one attracts it. The learned potential PET-OMat picked and first relaxed these sites, and r²SCAN in the DFT code relaxed them further wherever its forces asked for that. A site's number names a place in that clean boundary, and is the same for every solute in this metal. Its count can take in other sites that are nearly alike.\n  Σ5(210) tilt, clean 1.48 J/m² at 0 K:\n    -0.60 eV, counted as 6.2 sites/nm² (in place of one Rh, 0.4 Å from site 3, 11 neighbours at 2.65–3.05 Å and the next at 3.29)\n    -0.59 eV, counted as 6.2 sites/nm² (in place of one Rh, 0.0 Å from site 2, 12 neighbours at 2.81–2.86 Å and the next at 3.80)\n    -0.56 eV, counted as 6.2 sites/nm² (in place of one Rh, 0.4 Å from site 3, 12 neighbours at 2.66–3.27 Å and the next at 3.51)\n  Σ9(221) tilt, clean 1.19 J/m² at 0 K:\n    -0.32 eV, counted as 9.2 sites/nm² (in place of one Rh, 0.3 Å from site 2, with like sites only 2.69 Å apart, 11 neighbours at 2.49–2.97 Å and the next at 3.46)\n    -0.12 eV, counted as 9.2 sites/nm² (in place of one Rh, 0.2 Å from site 3, with like sites only 2.69 Å apart, 12 neighbours at 2.65–3.12 Å and the next at 3.52)\n    -0.10 eV, counted as 9.2 sites/nm² (in place of one Rh, 0.2 Å from site 4, with like sites only 2.69 Å apart, 11 neighbours at 2.64–2.88 Å and the next at 3.52)\n  Σ5(100) twist, clean 1.22 J/m² at 0 K:\n    -0.52 eV, counted as 5.5 sites/nm² (in place of one Rh, 0.0 Å from site 2, 12 neighbours at 2.77–2.81 Å and the next at 3.74)\n    -0.21 eV, counted as 22.2 sites/nm² (in place of one Rh, 0.2 Å from site 1, with like sites only 2.46 Å apart, 10 neighbours at 2.46–2.80 Å and the next at 3.20)\n    -0.20 eV, counted as 22.2 sites/nm² (in place of one Rh, 0.1 Å from site 3, with like sites only 2.67 Å apart, 12 neighbours at 2.66–2.79 Å and the next at 3.71)\nTo the three boundaries together, at 450 K and a quarter of a monolayer, the free energy of segregation is -0.51 eV. It would be -0.53 without the vibrations and thermal expansion, which are the learned potential's, on the structures that it relaxed.", "cells": [{"cell": "clean grain", "k_mesh": [6, 6, 6], "energy_eV": -692849.3279165209, "stress_GPa": [[-0.2297, 0.0, -0.0], [0.0, -0.2297, 0.0], [-0.0, 0.0, -0.2297]], "total_site_moment_bohr_magnetons": 0.0, "start_made_by": "the ideal lattice", "start_angstrom": {"symbols": ["Rh", "Rh", "Rh", "Rh", "Rh", "Rh", "Rh", "Rh", "Rh", "Rh", "Rh", "Rh", "Rh", "Rh", "Rh", "Rh", "Rh", "Rh", "Rh", "Rh", "Rh", "Rh", "Rh", "Rh", "Rh", "Rh", "Rh", "Rh", "Rh", "Rh", "Rh", "Rh", "Rh", "Rh", "Rh", "Rh", "Rh", "Rh", "Rh", "Rh", "Rh", "Rh", "Rh", "Rh", "Rh", "Rh", "Rh", "Rh", "Rh", "Rh", "Rh", "Rh", "Rh", "Rh", "Rh", "Rh", "Rh", "Rh", "Rh", "Rh", "Rh", "Rh", "Rh", "Rh", "Rh", "Rh", "Rh", "Rh", "Rh", "Rh", "Rh", "Rh", "Rh", "Rh", "Rh", "Rh", "Rh", "Rh", "Rh", "Rh", "Rh", "Rh", "Rh", "Rh", "Rh", "Rh", "Rh", "Rh", "Rh", "Rh", "Rh", "Rh", "Rh", "Rh", "Rh", "Rh", "Rh", "Rh", "Rh", "Rh", "Rh", "Rh", "Rh", "Rh", "Rh", "Rh", "Rh", "Rh"], "cell": [[11.3991, 0.0, 0.0], [0.0, 11.3991, 0.0], [0.0, 0.0, 11.3991]], "positions": [[0.0, 0.0, 0.0], [0.0, 1.89985, 1.89985], [1.89985, 0.0, 1.89985], [1.89985, 1.89985, 0.0], [0.0, 0.0, 3.7997], [0.0, 1.89985, 5.69955], [1.89985, 0.0, 5.69955], [1.89985, 1.89985, 3.7997], [0.0, 0.0, 7.5994], [0.0, 1.89985, 9.49925], [1.89985, 0.0, 9.49925], [1.89985, 1.89985, 7.5994], [0.0, 3.7997, 0.0], [0.0, 5.69955, 1.89985], [1.89985, 3.7997, 1.89985], [1.89985, 5.69955, 0.0], [0.0, 3.7997, 3.7997], [0.0, 5.69955, 5.69955], [1.89985, 3.7997, 5.69955], [1.89985, 5.69955, 3.7997], [0.0, 3.7997, 7.5994], [0.0, 5.69955, 9.49925], [1.89985, 3.7997, 9.49925], [1.89985, 5.69955, 7.5994], [0.0, 7.5994, 0.0], [0.0, 9.49925, 1.89985], [1.89985, 7.5994, 1.89985], [1.89985, 9.49925, 0.0], [0.0, 7.5994, 3.7997], [0.0, 9.49925, 5.69955], [1.89985, 7.5994, 5.69955], [1.89985, 9.49925, 3.7997], [0.0, 7.5994, 7.5994], [0.0, 9.49925, 9.49925], [1.89985, 7.5994, 9.49925], [1.89985, 9.49925, 7.5994], [3.7997, 0.0, 0.0], [3.7997, 1.89985, 1.89985], [5.69955, 0.0, 1.89985], [5.69955, 1.89985, 0.0], [3.7997, 0.0, 3.7997], [3.7997, 1.89985, 5.69955], [5.69955, 0.0, 5.69955], [5.69955, 1.89985, 3.7997], [3.7997, 0.0, 7.5994], [3.7997, 1.89985, 9.49925], [5.69955, 0.0, 9.49925], [5.69955, 1.89985, 7.5994], [3.7997, 3.7997, 0.0], [3.7997, 5.69955, 1.89985], [5.69955, 3.7997, 1.89985], [5.69955, 5.69955, 0.0], [3.7997, 3.7997, 3.7997], [3.7997, 5.69955, 5.69955], [5.69955, 3.7997, 5.69955], [5.69955, 5.69955, 3.7997], [3.7997, 3.7997, 7.5994], [3.7997, 5.69955, 9.49925], [5.69955, 3.7997, 9.49925], [5.69955, 5.69955, 7.5994], [3.7997, 7.5994, 0.0], [3.7997, 9.49925, 1.89985], [5.69955, 7.5994, 1.89985], [5.69955, 9.49925, 0.0], [3.7997, 7.5994, 3.7997], [3.7997, 9.49925, 5.69955], [5.69955, 7.5994, 5.69955], [5.69955, 9.49925, 3.7997], [3.7997, 7.5994, 7.5994], [3.7997, 9.49925, 9.49925], [5.69955, 7.5994, 9.49925], [5.69955, 9.49925, 7.5994], [7.5994, 0.0, 0.0], [7.5994, 1.89985, 1.89985], [9.49925, 0.0, 1.89985], [9.49925, 1.89985, 0.0], [7.5994, 0.0, 3.7997], [7.5994, 1.89985, 5.69955], [9.49925, 0.0, 5.69955], [9.49925, 1.89985, 3.7997], [7.5994, 0.0, 7.5994], [7.5994, 1.89985, 9.49925], [9.49925, 0.0, 9.49925], [9.49925, 1.89985, 7.5994], [7.5994, 3.7997, 0.0], [7.5994, 5.69955, 1.89985], [9.49925, 3.7997, 1.89985], [9.49925, 5.69955, 0.0], [7.5994, 3.7997, 3.7997], [7.5994, 5.69955, 5.69955], [9.49925, 3.7997, 5.69955], [9.49925, 5.69955, 3.7997], [7.5994, 3.7997, 7.5994], [7.5994, 5.69955, 9.49925], [9.49925, 3.7997, 9.49925], [9.49925, 5.69955, 7.5994], [7.5994, 7.5994, 0.0], [7.5994, 9.49925, 1.89985], [9.49925, 7.5994, 1.89985], [9.49925, 9.49925, 0.0], [7.5994, 7.5994, 3.7997], [7.5994, 9.49925, 5.69955], [9.49925, 7.5994, 5.69955], [9.49925, 9.49925, 3.7997], [7.5994, 7.5994, 7.5994], [7.5994, 9.49925, 9.49925], [9.49925, 7.5994, 9.49925], [9.49925, 9.49925, 7.5994]]}, "relaxed_by_dft_angstrom": {"symbols": ["Rh", "Rh", "Rh", "Rh", "Rh", "Rh", "Rh", "Rh", "Rh", "Rh", "Rh", "Rh", "Rh", "Rh", "Rh", "Rh", "Rh", "Rh", "Rh", "Rh", "Rh", "Rh", "Rh", "Rh", "Rh", "Rh", "Rh", "Rh", "Rh", "Rh", "Rh", "Rh", "Rh", "Rh", "Rh", "Rh", "Rh", "Rh", "Rh", "Rh", "Rh", "Rh", "Rh", "Rh", "Rh", "Rh", "Rh", "Rh", "Rh", "Rh", "Rh", "Rh", "Rh", "Rh", "Rh", "Rh", "Rh", "Rh", "Rh", "Rh", "Rh", "Rh", "Rh", "Rh", "Rh", "Rh", "Rh", "Rh", "Rh", "Rh", "Rh", "Rh", "Rh", "Rh", "Rh", "Rh", "Rh", "Rh", "Rh", "Rh", "Rh", "Rh", "Rh", "Rh", "Rh", "Rh", "Rh", "Rh", "Rh", "Rh", "Rh", "Rh", "Rh", "Rh", "Rh", "Rh", "Rh", "Rh", "Rh", "Rh", "Rh", "Rh", "Rh", "Rh", "Rh", "Rh", "Rh", "Rh"], "cell": [[11.3991, 0.0, 0.0], [0.0, 11.3991, 0.0], [0.0, 0.0, 11.3991]], "positions": [[-0.0, -0.0, -0.0], [-0.0, 1.89985, 1.89985], [1.89985, -0.0, 1.89985], [1.89985, 1.89985, -0.0], [-0.0, -0.0, 3.7997], [-0.0, 1.89985, 5.69955], [1.89985, -0.0, 5.69955], [1.89985, 1.89985, 3.7997], [-0.0, -0.0, 7.5994], [-0.0, 1.89985, 9.49925], [1.89985, -0.0, 9.49925], [1.89985, 1.89985, 7.5994], [-0.0, 3.7997, -0.0], [-0.0, 5.69955, 1.89985], [1.89985, 3.7997, 1.89985], [1.89985, 5.69955, -0.0], [-0.0, 3.7997, 3.7997], [-0.0, 5.69955, 5.69955], [1.89985, 3.7997, 5.69955], [1.89985, 5.69955, 3.7997], [-0.0, 3.7997, 7.5994], [-0.0, 5.69955, 9.49925], [1.89985, 3.7997, 9.49925], [1.89985, 5.69955, 7.5994], [-0.0, 7.5994, -0.0], [-0.0, 9.49925, 1.89985], [1.89985, 7.5994, 1.89985], [1.89985, 9.49925, -0.0], [-0.0, 7.5994, 3.7997], [-0.0, 9.49925, 5.69955], [1.89985, 7.5994, 5.69955], [1.89985, 9.49925, 3.7997], [-0.0, 7.5994, 7.5994], [-0.0, 9.49925, 9.49925], [1.89985, 7.5994, 9.49925], [1.89985, 9.49925, 7.5994], [3.7997, -0.0, -0.0], [3.7997, 1.89985, 1.89985], [5.69955, -0.0, 1.89985], [5.69955, 1.89985, -0.0], [3.7997, -0.0, 3.7997], [3.7997, 1.89985, 5.69955], [5.69955, -0.0, 5.69955], [5.69955, 1.89985, 3.7997], [3.7997, -0.0, 7.5994], [3.7997, 1.89985, 9.49925], [5.69955, -0.0, 9.49925], [5.69955, 1.89985, 7.5994], [3.7997, 3.7997, -0.0], [3.7997, 5.69955, 1.89985], [5.69955, 3.7997, 1.89985], [5.69955, 5.69955, -0.0], [3.7997, 3.7997, 3.7997], [3.7997, 5.69955, 5.69955], [5.69955, 3.7997, 5.69955], [5.69955, 5.69955, 3.7997], [3.7997, 3.7997, 7.5994], [3.7997, 5.69955, 9.49925], [5.69955, 3.7997, 9.49925], [5.69955, 5.69955, 7.5994], [3.7997, 7.5994, -0.0], [3.7997, 9.49925, 1.89985], [5.69955, 7.5994, 1.89985], [5.69955, 9.49925, -0.0], [3.7997, 7.5994, 3.7997], [3.7997, 9.49925, 5.69955], [5.69955, 7.5994, 5.69955], [5.69955, 9.49925, 3.7997], [3.7997, 7.5994, 7.5994], [3.7997, 9.49925, 9.49925], [5.69955, 7.5994, 9.49925], [5.69955, 9.49925, 7.5994], [7.5994, -0.0, -0.0], [7.5994, 1.89985, 1.89985], [9.49925, -0.0, 1.89985], [9.49925, 1.89985, -0.0], [7.5994, -0.0, 3.7997], [7.5994, 1.89985, 5.69955], [9.49925, -0.0, 5.69955], [9.49925, 1.89985, 3.7997], [7.5994, -0.0, 7.5994], [7.5994, 1.89985, 9.49925], [9.49925, -0.0, 9.49925], [9.49925, 1.89985, 7.5994], [7.5994, 3.7997, -0.0], [7.5994, 5.69955, 1.89985], [9.49925, 3.7997, 1.89985], [9.49925, 5.69955, -0.0], [7.5994, 3.7997, 3.7997], [7.5994, 5.69955, 5.69955], [9.49925, 3.7997, 5.69955], [9.49925, 5.69955, 3.7997], [7.5994, 3.7997, 7.5994], [7.5994, 5.69955, 9.49925], [9.49925, 3.7997, 9.49925], [9.49925, 5.69955, 7.5994], [7.5994, 7.5994, -0.0], [7.5994, 9.49925, 1.89985], [9.49925, 7.5994, 1.89985], [9.49925, 9.49925, -0.0], [7.5994, 7.5994, 3.7997], [7.5994, 9.49925, 5.69955], [9.49925, 7.5994, 5.69955], [9.49925, 9.49925, 3.7997], [7.5994, 7.5994, 7.5994], [7.5994, 9.49925, 9.49925], [9.49925, 7.5994, 9.49925], [9.49925, 9.49925, 7.5994]]}}, {"cell": "grain with one Sc", "site": "in place of one Rh, 12 neighbours at 2.71 Å and the next at 3.78", "energy_from_the_grain_eV": 0.0, "k_mesh": [6, 6, 6], "energy_eV": -688576.9381126653, "stress_GPa": [[-1.013, 0.0, -0.0], [0.0, -1.013, -0.0], [-0.0, -0.0, -1.013]], "total_site_moment_bohr_magnetons": 0.0, "start_made_by": "relaxation in the learned potential PET-OMat", "start_angstrom": {"symbols": ["Sc", "Rh", "Rh", "Rh", "Rh", "Rh", "Rh", "Rh", "Rh", "Rh", "Rh", "Rh", "Rh", "Rh", "Rh", "Rh", "Rh", "Rh", "Rh", "Rh", "Rh", "Rh", "Rh", "Rh", "Rh", "Rh", "Rh", "Rh", "Rh", "Rh", "Rh", "Rh", "Rh", "Rh", "Rh", "Rh", "Rh", "Rh", "Rh", "Rh", "Rh", "Rh", "Rh", "Rh", "Rh", "Rh", "Rh", "Rh", "Rh", "Rh", "Rh", "Rh", "Rh", "Rh", "Rh", "Rh", "Rh", "Rh", "Rh", "Rh", "Rh", "Rh", "Rh", "Rh", "Rh", "Rh", "Rh", "Rh", "Rh", "Rh", "Rh", "Rh", "Rh", "Rh", "Rh", "Rh", "Rh", "Rh", "Rh", "Rh", "Rh", "Rh", "Rh", "Rh", "Rh", "Rh", "Rh", "Rh", "Rh", "Rh", "Rh", "Rh", "Rh", "Rh", "Rh", "Rh", "Rh", "Rh", "Rh", "Rh", "Rh", "Rh", "Rh", "Rh", "Rh", "Rh", "Rh", "Rh"], "cell": [[11.3991, 0.0, 0.0], [0.0, 11.3991, 0.0], [0.0, 0.0, 11.3991]], "positions": [[0.001141, 0.002503, 0.005775], [0.001141, 1.923441, 1.926713], [1.922079, 0.002503, 1.926713], [1.922079, 1.923441, 0.005775], [0.001141, 0.002503, 3.793505], [0.001141, 1.902903, 5.705325], [1.901541, 0.002503, 5.705325], [1.902989, 1.90435, 3.807732], [0.001141, 0.002503, 7.617145], [0.001141, 1.923441, 9.483937], [1.922079, 0.002503, 9.483937], [1.902989, 1.90435, 7.602918], [0.001141, 3.790234, 0.005775], [0.001141, 5.702053, 1.906175], [1.902989, 3.80446, 1.907622], [1.901541, 5.702053, 0.005775], [0.001141, 3.823049, 3.826321], [0.001141, 5.702053, 5.705325], [1.907063, 3.802585, 5.705325], [1.907063, 5.702053, 3.805857], [0.001141, 3.823049, 7.584329], [0.001141, 5.702053, 9.504476], [1.902989, 3.80446, 9.503028], [1.907063, 5.702053, 7.604793], [0.001141, 7.613873, 0.005775], [0.001141, 9.480666, 1.926713], [1.902989, 7.599646, 1.907622], [1.922079, 9.480666, 0.005775], [0.001141, 7.581057, 3.826321], [0.001141, 9.501204, 5.705325], [1.907063, 7.601521, 5.705325], [1.902989, 9.499756, 3.807732], [0.001141, 7.581057, 7.584329], [0.001141, 9.480666, 9.483937], [1.902989, 7.599646, 9.503028], [1.902989, 9.499756, 7.602918], [3.788872, 0.002503, 0.005775], [3.803098, 1.90435, 1.907622], [5.700691, 0.002503, 1.906175], [5.700691, 1.902903, 0.005775], [3.821687, 0.002503, 3.826321], [3.801224, 1.908424, 5.705325], [5.700691, 0.002503, 5.705325], [5.700691, 1.908424, 3.805857], [3.821687, 0.002503, 7.584329], [3.803098, 1.90435, 9.503028], [5.700691, 0.002503, 9.504476], [5.700691, 1.908424, 7.604793], [3.821687, 3.823049, 0.005775], [3.801224, 5.702053, 1.911696], [5.700691, 3.802585, 1.911696], [5.700691, 5.702053, 0.005775], [3.800785, 3.802147, 3.805419], [3.803683, 5.702053, 5.705325], [5.700691, 3.805045, 5.705325], [5.700691, 5.702053, 3.808317], [3.800785, 3.802147, 7.605231], [3.801224, 5.702053, 9.498954], [5.700691, 3.802585, 9.498954], [5.700691, 5.702053, 7.602333], [3.821687, 7.581057, 0.005775], [3.803098, 9.499756, 1.907622], [5.700691, 7.601521, 1.911696], [5.700691, 9.501204, 0.005775], [3.800785, 7.601959, 3.805419], [3.801224, 9.495682, 5.705325], [5.700691, 7.599061, 5.705325], [5.700691, 9.495682, 3.805857], [3.800785, 7.601959, 7.605231], [3.803098, 9.499756, 9.503028], [5.700691, 7.601521, 9.498954], [5.700691, 9.495682, 7.604793], [7.612511, 0.002503, 0.005775], [7.598285, 1.90435, 1.907622], [9.479304, 0.002503, 1.926713], [9.479304, 1.923441, 0.005775], [7.579696, 0.002503, 3.826321], [7.600159, 1.908424, 5.705325], [9.499842, 0.002503, 5.705325], [9.498394, 1.90435, 3.807732], [7.579696, 0.002503, 7.584329], [7.598285, 1.90435, 9.503028], [9.479304, 0.002503, 9.483937], [9.498394, 1.90435, 7.602918], [7.579696, 3.823049, 0.005775], [7.600159, 5.702053, 1.911696], [9.498394, 3.80446, 1.907622], [9.499842, 5.702053, 0.005775], [7.600598, 3.802147, 3.805419], [7.597699, 5.702053, 5.705325], [9.49432, 3.802585, 5.705325], [9.49432, 5.702053, 3.805857], [7.600598, 3.802147, 7.605231], [7.600159, 5.702053, 9.498954], [9.498394, 3.80446, 9.503028], [9.49432, 5.702053, 7.604793], [7.579696, 7.581057, 0.005775], [7.598285, 9.499756, 1.907622], [9.498394, 7.599646, 1.907622], [9.479304, 9.480666, 0.005775], [7.600598, 7.601959, 3.805419], [7.600159, 9.495682, 5.705325], [9.49432, 7.601521, 5.705325], [9.498394, 9.499756, 3.807732], [7.600598, 7.601959, 7.605231], [7.598285, 9.499756, 9.503028], [9.498394, 7.599646, 9.503028], [9.498394, 9.499756, 7.602918]]}, "relaxed_by_dft_angstrom": {"symbols": ["Sc", "Rh", "Rh", "Rh", "Rh", "Rh", "Rh", "Rh", "Rh", "Rh", "Rh", "Rh", "Rh", "Rh", "Rh", "Rh", "Rh", "Rh", "Rh", "Rh", "Rh", "Rh", "Rh", "Rh", "Rh", "Rh", "Rh", "Rh", "Rh", "Rh", "Rh", "Rh", "Rh", "Rh", "Rh", "Rh", "Rh", "Rh", "Rh", "Rh", "Rh", "Rh", "Rh", "Rh", "Rh", "Rh", "Rh", "Rh", "Rh", "Rh", "Rh", "Rh", "Rh", "Rh", "Rh", "Rh", "Rh", "Rh", "Rh", "Rh", "Rh", "Rh", "Rh", "Rh", "Rh", "Rh", "Rh", "Rh", "Rh", "Rh", "Rh", "Rh", "Rh", "Rh", "Rh", "Rh", "Rh", "Rh", "Rh", "Rh", "Rh", "Rh", "Rh", "Rh", "Rh", "Rh", "Rh", "Rh", "Rh", "Rh", "Rh", "Rh", "Rh", "Rh", "Rh", "Rh", "Rh", "Rh", "Rh", "Rh", "Rh", "Rh", "Rh", "Rh", "Rh", "Rh", "Rh", "Rh"], "cell": [[11.3991, 0.0, 0.0], [0.0, 11.3991, 0.0], [0.0, 0.0, 11.3991]], "positions": [[0.001141, 0.002503, 0.005775], [0.001141, 1.919211, 1.922483], [1.917849, 0.002503, 1.922483], [1.917849, 1.919211, 0.005775], [0.001141, 0.002503, 3.788734], [0.001141, 1.901116, 5.705325], [1.899754, 0.002503, 5.705325], [1.902357, 1.903718, 3.806508], [0.001141, 0.002503, 7.621916], [0.001141, 1.919211, 9.488167], [1.917849, 0.002503, 9.488167], [1.902357, 1.903718, 7.604142], [0.001141, 3.785462, 0.005775], [0.001141, 5.702053, 1.904388], [1.902357, 3.803236, 1.90699], [1.899754, 5.702053, 0.005775], [0.001141, 3.824604, 3.827876], [0.001141, 5.702053, 5.705325], [1.906872, 3.801747, 5.705325], [1.906872, 5.702053, 3.805019], [0.001141, 3.824604, 7.582774], [0.001141, 5.702053, 9.506262], [1.902357, 3.803236, 9.50366], [1.906872, 5.702053, 7.605631], [0.001141, 7.618644, 0.005775], [0.001141, 9.484895, 1.922483], [1.902357, 7.60087, 1.90699], [1.917849, 9.484895, 0.005775], [0.001141, 7.579502, 3.827876], [0.001141, 9.502991, 5.705325], [1.906872, 7.60236, 5.705325], [1.902357, 9.500388, 3.806508], [0.001141, 7.579502, 7.582774], [0.001141, 9.484895, 9.488167], [1.902357, 7.60087, 9.50366], [1.902357, 9.500388, 7.604142], [3.784101, 0.002503, 0.005775], [3.801875, 1.903718, 1.90699], [5.700691, 0.002503, 1.904388], [5.700691, 1.901116, 0.005775], [3.823243, 0.002503, 3.827876], [3.800385, 1.908234, 5.705325], [5.700691, 0.002503, 5.705325], [5.700691, 1.908234, 3.805019], [3.823243, 0.002503, 7.582774], [3.801875, 1.903718, 9.50366], [5.700691, 0.002503, 9.506262], [5.700691, 1.908234, 7.605631], [3.823243, 3.824604, 0.005775], [3.800385, 5.702053, 1.911506], [5.700691, 3.801747, 1.911506], [5.700691, 5.702053, 0.005775], [3.799568, 3.80093, 3.804202], [3.803654, 5.702053, 5.705325], [5.700691, 3.805016, 5.705325], [5.700691, 5.702053, 3.808287], [3.799568, 3.80093, 7.606448], [3.800385, 5.702053, 9.499144], [5.700691, 3.801747, 9.499144], [5.700691, 5.702053, 7.602363], [3.823243, 7.579502, 0.005775], [3.801875, 9.500388, 1.90699], [5.700691, 7.60236, 1.911506], [5.700691, 9.502991, 0.005775], [3.799568, 7.603176, 3.804202], [3.800385, 9.495872, 5.705325], [5.700691, 7.599091, 5.705325], [5.700691, 9.495872, 3.805019], [3.799568, 7.603176, 7.606448], [3.801875, 9.500388, 9.50366], [5.700691, 7.60236, 9.499144], [5.700691, 9.495872, 7.605631], [7.617282, 0.002503, 0.005775], [7.599508, 1.903718, 1.90699], [9.483533, 0.002503, 1.922483], [9.483533, 1.919211, 0.005775], [7.57814, 0.002503, 3.827876], [7.600998, 1.908234, 5.705325], [9.501629, 0.002503, 5.705325], [9.499026, 1.903718, 3.806508], [7.57814, 0.002503, 7.582774], [7.599508, 1.903718, 9.50366], [9.483533, 0.002503, 9.488167], [9.499026, 1.903718, 7.604142], [7.57814, 3.824604, 0.005775], [7.600998, 5.702053, 1.911506], [9.499026, 3.803236, 1.90699], [9.501629, 5.702053, 0.005775], [7.601814, 3.80093, 3.804202], [7.597729, 5.702053, 5.705325], [9.494511, 3.801747, 5.705325], [9.494511, 5.702053, 3.805019], [7.601814, 3.80093, 7.606448], [7.600998, 5.702053, 9.499144], [9.499026, 3.803236, 9.50366], [9.494511, 5.702053, 7.605631], [7.57814, 7.579502, 0.005775], [7.599508, 9.500388, 1.90699], [9.499026, 7.60087, 1.90699], [9.483533, 9.484895, 0.005775], [7.601814, 7.603176, 3.804202], [7.600998, 9.495872, 5.705325], [9.494511, 7.60236, 5.705325], [9.499026, 9.500388, 3.806508], [7.601814, 7.603176, 7.606448], [7.599508, 9.500388, 9.50366], [9.499026, 7.60087, 9.50366], [9.499026, 9.500388, 7.604142]]}}, {"cell": "clean Σ5(210) tilt boundary", "k_mesh": [4, 4, 2], "energy_eV": -564531.9694971903, "stress_GPa": [[2.7026, -0.0021, 0.0071], [-0.0021, 3.1722, 0.1587], [0.0071, 0.1587, -0.5658]], "total_site_moment_bohr_magnetons": 0.0, "start_made_by": "relaxation in the learned potential PET-OMat", "start_angstrom": {"symbols": ["Rh", "Rh", "Rh", "Rh", "Rh", "Rh", "Rh", "Rh", "Rh", "Rh", "Rh", "Rh", "Rh", "Rh", "Rh", "Rh", "Rh", "Rh", "Rh", "Rh", "Rh", "Rh", "Rh", "Rh", "Rh", "Rh", "Rh", "Rh", "Rh", "Rh", "Rh", "Rh", "Rh", "Rh", "Rh", "Rh", "Rh", "Rh", "Rh", "Rh", "Rh", "Rh", "Rh", "Rh", "Rh", "Rh", "Rh", "Rh", "Rh", "Rh", "Rh", "Rh", "Rh", "Rh", "Rh", "Rh", "Rh", "Rh", "Rh", "Rh", "Rh", "Rh", "Rh", "Rh", "Rh", "Rh", "Rh", "Rh", "Rh", "Rh", "Rh", "Rh", "Rh", "Rh", "Rh", "Rh", "Rh", "Rh", "Rh", "Rh", "Rh", "Rh", "Rh", "Rh", "Rh", "Rh", "Rh", "Rh"], "cell": [[7.5994, 0.0, 0.0], [0.0, 8.496387, -0.0], [1.89985, 0.849639, 19.427952]], "positions": [[7.596911, 0.836506, 15.005157], [1.896369, 2.531126, 16.192965], [7.596736, 4.255372, 16.850908], [7.596202, 1.684321, 17.705224], [1.896916, 3.423591, 18.623136], [9.496201, 0.852896, 19.439225], [1.896686, 1.680757, 0.827361], [3.796801, 3.420027, 1.745274], [3.796267, 0.848975, 2.59959], [1.897233, 2.573221, 3.257532], [1.896242, 8.516035, 4.44534], [1.897138, 2.530826, 13.818688], [3.796963, 4.25387, 13.189652], [7.596602, 1.695828, 12.287103], [1.897002, 3.428411, 11.379844], [1.896753, 0.853775, 10.612865], [7.596351, 2.552174, 9.725249], [1.896849, 4.250572, 8.837632], [1.896601, 1.675936, 8.070653], [3.7964, 3.408519, 7.163394], [7.59604, 0.850477, 6.260846], [1.896464, 2.573521, 5.631809], [1.897361, 5.0847, 15.005157], [3.796219, 6.77932, 16.192965], [1.897186, 8.503566, 16.850908], [1.896652, 5.932514, 17.705224], [3.796766, 7.671784, 18.623136], [3.796651, 5.10109, 19.439225], [3.796536, 5.928951, 0.827361], [5.696651, 7.668221, 1.745274], [5.696117, 5.097169, 2.59959], [3.797083, 6.821415, 3.257532], [3.796092, 4.267841, 4.44534], [3.796988, 6.77902, 13.818688], [5.696813, 8.502064, 13.189652], [1.897052, 5.944022, 12.287103], [3.796852, 7.676605, 11.379844], [3.796603, 5.101969, 10.612865], [1.896801, 6.800368, 9.725249], [3.796699, 8.498766, 8.837632], [3.796451, 5.92413, 8.070653], [5.69625, 7.656713, 7.163394], [1.89649, 5.098671, 6.260846], [3.796314, 6.821715, 5.631809], [3.797211, 0.836506, 15.005157], [5.696069, 2.531126, 16.192965], [3.797036, 4.255372, 16.850908], [3.796502, 1.684321, 17.705224], [5.696616, 3.423591, 18.623136], [5.696501, 0.852896, 19.439225], [5.696386, 1.680757, 0.827361], [7.596501, 3.420027, 1.745274], [7.595967, 0.848975, 2.59959], [5.696933, 2.573221, 3.257532], [5.695942, 8.516035, 4.44534], [5.696838, 2.530826, 13.818688], [7.596663, 4.25387, 13.189652], [3.796902, 1.695828, 12.287103], [5.696702, 3.428411, 11.379844], [5.696453, 0.853775, 10.612865], [3.796651, 2.552174, 9.725249], [5.696549, 4.250572, 8.837632], [5.696301, 1.675936, 8.070653], [7.5961, 3.408519, 7.163394], [3.79634, 0.850477, 6.260846], [5.696164, 2.573521, 5.631809], [5.697061, 5.0847, 15.005157], [7.595919, 6.77932, 16.192965], [5.696886, 8.503566, 16.850908], [5.696352, 5.932514, 17.705224], [7.596466, 7.671784, 18.623136], [7.596351, 5.10109, 19.439225], [7.596236, 5.928951, 0.827361], [1.896951, 7.668221, 1.745274], [1.896417, 5.097169, 2.59959], [7.596783, 6.821415, 3.257532], [7.595792, 4.267841, 4.44534], [7.596688, 6.77902, 13.818688], [1.897113, 8.502064, 13.189652], [5.696752, 5.944022, 12.287103], [7.596552, 7.676605, 11.379844], [7.596303, 5.101969, 10.612865], [5.696501, 6.800368, 9.725249], [7.596399, 8.498766, 8.837632], [7.596151, 5.92413, 8.070653], [1.89655, 7.656713, 7.163394], [5.69619, 5.098671, 6.260846], [7.596014, 6.821715, 5.631809]]}, "relaxed_by_dft_angstrom": {"symbols": ["Rh", "Rh", "Rh", "Rh", "Rh", "Rh", "Rh", "Rh", "Rh", "Rh", "Rh", "Rh", "Rh", "Rh", "Rh", "Rh", "Rh", "Rh", "Rh", "Rh", "Rh", "Rh", "Rh", "Rh", "Rh", "Rh", "Rh", "Rh", "Rh", "Rh", "Rh", "Rh", "Rh", "Rh", "Rh", "Rh", "Rh", "Rh", "Rh", "Rh", "Rh", "Rh", "Rh", "Rh", "Rh", "Rh", "Rh", "Rh", "Rh", "Rh", "Rh", "Rh", "Rh", "Rh", "Rh", "Rh", "Rh", "Rh", "Rh", "Rh", "Rh", "Rh", "Rh", "Rh", "Rh", "Rh", "Rh", "Rh", "Rh", "Rh", "Rh", "Rh", "Rh", "Rh", "Rh", "Rh", "Rh", "Rh", "Rh", "Rh", "Rh", "Rh", "Rh", "Rh", "Rh", "Rh", "Rh", "Rh"], "cell": [[7.5994, 0.0, 0.0], [0.0, 8.496387, 0.0], [1.89985, 0.849639, 19.427952]], "positions": [[7.595962, 0.841296, 15.005958], [1.896758, 2.525566, 16.189626], [7.596158, 4.248913, 16.848943], [7.596286, 1.689015, 17.716174], [1.896842, 3.413995, 18.619415], [9.496201, 0.852897, 19.439225], [1.896761, 1.690352, 0.831082], [3.796716, 3.415333, 1.734323], [3.796845, 0.855435, 2.601555], [1.896845, 2.578782, 3.260871], [1.89719, 8.511245, 4.444539], [1.896626, 2.529513, 13.820144], [3.796508, 4.249525, 13.188499], [7.596105, 1.703137, 12.272318], [1.896562, 3.425291, 11.381947], [1.896592, 0.853884, 10.609467], [7.596351, 2.552174, 9.725249], [1.89701, 4.250464, 8.84103], [1.89704, 1.679057, 8.068551], [3.796898, 3.40121, 7.178179], [7.596494, 0.854823, 6.261998], [1.896976, 2.574835, 5.630353], [1.896412, 5.08949, 15.005958], [3.796608, 6.773759, 16.189626], [1.896608, 8.497106, 16.848943], [1.896736, 5.937208, 17.716174], [3.796692, 7.662189, 18.619415], [3.796651, 5.10109, 19.439225], [3.796611, 5.938546, 0.831082], [5.696566, 7.663527, 1.734323], [5.696695, 5.103628, 2.601555], [3.796695, 6.826975, 3.260871], [3.79704, 4.263051, 4.444539], [3.796476, 6.777706, 13.820144], [5.696358, 8.497718, 13.188499], [1.896555, 5.951331, 12.272318], [3.796412, 7.673484, 11.381947], [3.796442, 5.102077, 10.609467], [1.896801, 6.800367, 9.725249], [3.79686, 8.498657, 8.84103], [3.79689, 5.92725, 8.068551], [5.696748, 7.649404, 7.178179], [1.896944, 5.103017, 6.261998], [3.796826, 6.823028, 5.630353], [3.796262, 0.841296, 15.005958], [5.696458, 2.525566, 16.189626], [3.796458, 4.248913, 16.848943], [3.796586, 1.689015, 17.716174], [5.696542, 3.413995, 18.619415], [5.696501, 0.852897, 19.439225], [5.696461, 1.690352, 0.831082], [7.596416, 3.415333, 1.734323], [7.596545, 0.855435, 2.601555], [5.696545, 2.578782, 3.260871], [5.69689, 8.511245, 4.444539], [5.696326, 2.529513, 13.820144], [7.596208, 4.249525, 13.188499], [3.796405, 1.703137, 12.272318], [5.696262, 3.425291, 11.381947], [5.696292, 0.853884, 10.609467], [3.796651, 2.552174, 9.725249], [5.69671, 4.250464, 8.84103], [5.69674, 1.679057, 8.068551], [7.596598, 3.40121, 7.178179], [3.796794, 0.854823, 6.261998], [5.696676, 2.574835, 5.630353], [5.696112, 5.08949, 15.005958], [7.596308, 6.773759, 16.189626], [5.696308, 8.497106, 16.848943], [5.696436, 5.937208, 17.716174], [7.596392, 7.662189, 18.619415], [7.596351, 5.10109, 19.439225], [7.596311, 5.938546, 0.831082], [1.896866, 7.663527, 1.734323], [1.896995, 5.103628, 2.601555], [7.596395, 6.826975, 3.260871], [7.59674, 4.263051, 4.444539], [7.596176, 6.777706, 13.820144], [1.896658, 8.497718, 13.188499], [5.696255, 5.951331, 12.272318], [7.596112, 7.673484, 11.381947], [7.596142, 5.102077, 10.609467], [5.696501, 6.800367, 9.725249], [7.59656, 8.498657, 8.84103], [7.59659, 5.92725, 8.068551], [1.897048, 7.649404, 7.178179], [5.696644, 5.103017, 6.261998], [7.596526, 6.823028, 5.630353]]}}, {"cell": "Σ5(210) tilt boundary with one Sc", "site": "in place of one Rh, 0.4 Å from site 3, 11 neighbours at 2.65–3.05 Å and the next at 3.29", "energy_from_the_grain_eV": -0.604, "k_mesh": [4, 4, 2], "energy_eV": -560260.192921133, "stress_GPa": [[1.6935, -0.0042, 0.0024], [-0.0042, 2.0142, -0.1804], [0.0024, -0.1804, -0.8696]], "total_site_moment_bohr_magnetons": 0.0, "start_made_by": "relaxation in the learned potential PET-OMat", "start_angstrom": {"symbols": ["Rh", "Rh", "Rh", "Rh", "Rh", "Rh", "Rh", "Rh", "Rh", "Rh", "Rh", "Rh", "Rh", "Rh", "Rh", "Rh", "Rh", "Rh", "Rh", "Rh", "Rh", "Rh", "Rh", "Rh", "Rh", "Rh", "Rh", "Rh", "Rh", "Rh", "Rh", "Rh", "Rh", "Rh", "Rh", "Rh", "Rh", "Rh", "Rh", "Rh", "Rh", "Rh", "Rh", "Rh", "Rh", "Rh", "Rh", "Rh", "Rh", "Rh", "Rh", "Rh", "Rh", "Rh", "Rh", "Rh", "Sc", "Rh", "Rh", "Rh", "Rh", "Rh", "Rh", "Rh", "Rh", "Rh", "Rh", "Rh", "Rh", "Rh", "Rh", "Rh", "Rh", "Rh", "Rh", "Rh", "Rh", "Rh", "Rh", "Rh", "Rh", "Rh", "Rh", "Rh", "Rh", "Rh", "Rh", "Rh"], "cell": [[7.5994, 0.0, 0.0], [0.0, 8.496387, 0.0], [1.89985, 0.849639, 19.427952]], "positions": [[7.595243, 0.938285, 15.006401], [1.886897, 2.648312, 16.172879], [7.596436, 4.34043, 16.825636], [7.597338, 1.785332, 17.722357], [1.890461, 3.503266, 18.629672], [9.496399, 0.945199, 19.4416], [1.897766, 1.779661, 0.836129], [3.798185, 3.499116, 1.742662], [3.797291, 0.935535, 2.608378], [1.897605, 2.669783, 3.259174], [1.896768, 8.522501, 4.433757], [1.994713, 2.391416, 13.812248], [3.795092, 4.192791, 13.174725], [7.59583, 1.628397, 12.280978], [1.887111, 3.348294, 11.394677], [1.88359, 0.766715, 10.600521], [7.595396, 2.482808, 9.737758], [1.894438, 4.180029, 8.846764], [1.89784, 1.612889, 8.072926], [3.796516, 3.342074, 7.170437], [7.595791, 0.798978, 6.268809], [1.89399, 2.503217, 5.625287], [2.003873, 5.16466, 15.05233], [3.797327, 6.895543, 16.211016], [1.89259, 8.590792, 16.860306], [1.890387, 6.028005, 17.732191], [3.797641, 7.757616, 18.640372], [3.797615, 5.191816, 19.450885], [3.796504, 6.02791, 0.844431], [5.698271, 7.746404, 1.737284], [5.698306, 5.183396, 2.612685], [3.798496, 6.922451, 3.26066], [3.79625, 4.272567, 4.429675], [3.796086, 6.707109, 13.804175], [5.691558, 8.422783, 13.174688], [1.875385, 5.872623, 12.278219], [3.795162, 7.604965, 11.369975], [3.796173, 5.024245, 10.613862], [1.893268, 6.719126, 9.720873], [3.796259, 8.424624, 8.833428], [3.796126, 5.856066, 8.074067], [5.69357, 7.587493, 7.17212], [1.899037, 5.045505, 6.261033], [3.795744, 6.748232, 5.624022], [3.795351, 0.775298, 15.019256], [5.707181, 2.647597, 16.172854], [3.797243, 4.329116, 16.901207], [3.797203, 1.778187, 17.713368], [5.704761, 3.503332, 18.629435], [5.698164, 0.945471, 19.441685], [5.697315, 1.778107, 0.841225], [7.597159, 3.499445, 1.742905], [7.598185, 0.93536, 2.608133], [5.697457, 2.670488, 3.260676], [5.696678, 8.520986, 4.431168], [5.597661, 2.391989, 13.812069], [7.59588, 4.124415, 13.558341], [3.796226, 1.623922, 12.200429], [5.703429, 3.34789, 11.394164], [5.707794, 0.766557, 10.600221], [3.795572, 2.478354, 9.699872], [5.697942, 4.180228, 8.846354], [5.694275, 1.612838, 8.073029], [7.596186, 3.339667, 7.182467], [3.796026, 0.798951, 6.260127], [5.698068, 2.502478, 5.625722], [5.587218, 5.163716, 15.050499], [7.597115, 6.874053, 16.178438], [5.701313, 8.590584, 16.861455], [5.704593, 6.027949, 17.732335], [7.596963, 7.754085, 18.62571], [7.59723, 5.195917, 19.451791], [7.598127, 6.026907, 0.843618], [1.897371, 7.75004, 1.745078], [1.897477, 5.183657, 2.612694], [7.59623, 6.923744, 3.263417], [7.596698, 4.269397, 4.435349], [7.595682, 6.768025, 13.824057], [1.90052, 8.422921, 13.174938], [5.716638, 5.872266, 12.278487], [7.594925, 7.566531, 11.374574], [7.595273, 5.014422, 10.627516], [5.698297, 6.719103, 9.72101], [7.595684, 8.422608, 8.831923], [7.595719, 5.861369, 8.056364], [1.899419, 7.587282, 7.1728], [5.693001, 5.045481, 6.26044], [7.595845, 6.747784, 5.62773]]}, "relaxed_by_dft_angstrom": {"symbols": ["Rh", "Rh", "Rh", "Rh", "Rh", "Rh", "Rh", "Rh", "Rh", "Rh", "Rh", "Rh", "Rh", "Rh", "Rh", "Rh", "Rh", "Rh", "Rh", "Rh", "Rh", "Rh", "Rh", "Rh", "Rh", "Rh", "Rh", "Rh", "Rh", "Rh", "Rh", "Rh", "Rh", "Rh", "Rh", "Rh", "Rh", "Rh", "Rh", "Rh", "Rh", "Rh", "Rh", "Rh", "Rh", "Rh", "Rh", "Rh", "Rh", "Rh", "Rh", "Rh", "Rh", "Rh", "Rh", "Rh", "Sc", "Rh", "Rh", "Rh", "Rh", "Rh", "Rh", "Rh", "Rh", "Rh", "Rh", "Rh", "Rh", "Rh", "Rh", "Rh", "Rh", "Rh", "Rh", "Rh", "Rh", "Rh", "Rh", "Rh", "Rh", "Rh", "Rh", "Rh", "Rh", "Rh", "Rh", "Rh"], "cell": [[7.5994, 0.0, 0.0], [0.0, 8.496387, 0.0], [1.89985, 0.849639, 19.427952]], "positions": [[7.596498, 0.936584, 15.00035], [1.885951, 2.65355, 16.172068], [7.596471, 4.35104, 16.838524], [7.596519, 1.794697, 17.721911], [1.89341, 3.513221, 18.627818], [9.495438, 0.950252, 19.440069], [1.897155, 1.783959, 0.835081], [3.796692, 3.507337, 1.743877], [3.797224, 0.942009, 2.60811], [1.896271, 2.6782, 3.259068], [1.897261, 8.525908, 4.431726], [1.991929, 2.380289, 13.809996], [3.796035, 4.188625, 13.177516], [7.595713, 1.621136, 12.282195], [1.886528, 3.340969, 11.395895], [1.883414, 0.75926, 10.603913], [7.595879, 2.478006, 9.740088], [1.894596, 4.171121, 8.850944], [1.897264, 1.603651, 8.074395], [3.796378, 3.339086, 7.168926], [7.595774, 0.791077, 6.267534], [1.894951, 2.494355, 5.623292], [2.000657, 5.166428, 15.052769], [3.797298, 6.909673, 16.206763], [1.884626, 8.59667, 16.857981], [1.895307, 6.036175, 17.728402], [3.797561, 7.766988, 18.636822], [3.797861, 5.196847, 19.448362], [3.795443, 6.034596, 0.844226], [5.697918, 7.756196, 1.741611], [5.697759, 5.190155, 2.613308], [3.796932, 6.930515, 3.260129], [3.796445, 4.276087, 4.426215], [3.795806, 6.704464, 13.805877], [5.686684, 8.416548, 13.177801], [1.877148, 5.864316, 12.290169], [3.796106, 7.604296, 11.370339], [3.795784, 5.020096, 10.619096], [1.893751, 6.712195, 9.721267], [3.79637, 8.413664, 8.831172], [3.796348, 5.844406, 8.082818], [5.693482, 7.582445, 7.1702], [1.899251, 5.038043, 6.260844], [3.79603, 6.737447, 5.622033], [3.796211, 0.790703, 15.03283], [5.708115, 2.65326, 16.172117], [3.797307, 4.335458, 16.884903], [3.797103, 1.782667, 17.705351], [5.700854, 3.512921, 18.627782], [5.698223, 0.950613, 19.440749], [5.69705, 1.78647, 0.837721], [7.597316, 3.508627, 1.742042], [7.597104, 0.943606, 2.606994], [5.698139, 2.681783, 3.259399], [5.696554, 8.526337, 4.427329], [5.600322, 2.380785, 13.810255], [7.59613, 4.132144, 13.557669], [3.796105, 1.616259, 12.207558], [5.705295, 3.341127, 11.395445], [5.708578, 0.759269, 10.603875], [3.79612, 2.470068, 9.695787], [5.698038, 4.17136, 8.850247], [5.695414, 1.603694, 8.074873], [7.596078, 3.335036, 7.181843], [3.796726, 0.791058, 6.255889], [5.697783, 2.49307, 5.623408], [5.591465, 5.165252, 15.050733], [7.597273, 6.8794, 16.181137], [5.70969, 8.596119, 16.857856], [5.698757, 6.035972, 17.727502], [7.596416, 7.762104, 18.626621], [7.595935, 5.203658, 19.450549], [7.598303, 6.032729, 0.841711], [1.896379, 7.758936, 1.74504], [1.896756, 5.190222, 2.614995], [7.597128, 6.934091, 3.26259], [7.597276, 4.274523, 4.431287], [7.595052, 6.772761, 13.825537], [1.905199, 8.416233, 13.177891], [5.714575, 5.864321, 12.289672], [7.595671, 7.55207, 11.374318], [7.595896, 5.004148, 10.632939], [5.698427, 6.712002, 9.721385], [7.595963, 8.413018, 8.831854], [7.59582, 5.852243, 8.053069], [1.899112, 7.582409, 7.170872], [5.693584, 5.038084, 6.259802], [7.596258, 6.738279, 5.624079]]}}, {"cell": "Σ5(210) tilt boundary with one Sc", "site": "in place of one Rh, 0.0 Å from site 2, 12 neighbours at 2.81–2.86 Å and the next at 3.80", "energy_from_the_grain_eV": -0.586, "k_mesh": [4, 4, 2], "energy_eV": -560260.16093965, "stress_GPa": [[1.7442, -0.0029, 0.0082], [-0.0029, 2.2301, 0.0908], [0.0082, 0.0908, -1.7763]], "total_site_moment_bohr_magnetons": 0.0, "start_made_by": "relaxation in the learned potential PET-OMat", "start_angstrom": {"symbols": ["Rh", "Rh", "Rh", "Rh", "Rh", "Rh", "Rh", "Rh", "Rh", "Rh", "Rh", "Rh", "Rh", "Rh", "Rh", "Rh", "Rh", "Rh", "Rh", "Rh", "Rh", "Rh", "Sc", "Rh", "Rh", "Rh", "Rh", "Rh", "Rh", "Rh", "Rh", "Rh", "Rh", "Rh", "Rh", "Rh", "Rh", "Rh", "Rh", "Rh", "Rh", "Rh", "Rh", "Rh", "Rh", "Rh", "Rh", "Rh", "Rh", "Rh", "Rh", "Rh", "Rh", "Rh", "Rh", "Rh", "Rh", "Rh", "Rh", "Rh", "Rh", "Rh", "Rh", "Rh", "Rh", "Rh", "Rh", "Rh", "Rh", "Rh", "Rh", "Rh", "Rh", "Rh", "Rh", "Rh", "Rh", "Rh", "Rh", "Rh", "Rh", "Rh", "Rh", "Rh", "Rh", "Rh", "Rh", "Rh"], "cell": [[7.5994, 0.0, 0.0], [0.0, 8.496387, 0.0], [1.89985, 0.849639, 19.427952]], "positions": [[7.590145, 0.851137, 15.012869], [1.897795, 2.503304, 16.200869], [7.590641, 4.238232, 16.908479], [7.599487, 1.682309, 17.725388], [1.898081, 3.419779, 18.61884], [9.497912, 0.849846, 19.450089], [1.897291, 1.69141, 0.842425], [3.797995, 3.421002, 1.759757], [3.797854, 0.860357, 2.624709], [1.894249, 2.57837, 3.270104], [1.897096, 8.514936, 4.458989], [1.895511, 2.507076, 13.814837], [3.802436, 4.241523, 13.139362], [7.594752, 1.698539, 12.274523], [1.895492, 3.434858, 11.394717], [1.895433, 0.855162, 10.611155], [7.594696, 2.557482, 9.724994], [1.895901, 4.256923, 8.843227], [1.895861, 1.68863, 8.073703], [3.794527, 3.407281, 7.178199], [7.592965, 0.862607, 6.263052], [1.895456, 2.580049, 5.636538], [1.896262, 5.093408, 15.014039], [3.841318, 6.7849, 16.2001], [1.897618, 8.45602, 16.860756], [1.897961, 5.955985, 17.728347], [3.796307, 7.659531, 18.63984], [3.795316, 5.105969, 19.46597], [3.797999, 5.938082, 0.847696], [5.697164, 7.667939, 1.752492], [5.696935, 5.106564, 2.624212], [3.798589, 6.829266, 3.270521], [3.795265, 4.26545, 4.458479], [3.838563, 6.788126, 13.817592], [5.695519, 8.530657, 13.158371], [1.895755, 5.972521, 12.270476], [3.792538, 7.675374, 11.373111], [3.791222, 5.109822, 10.595643], [1.895572, 6.817054, 9.697851], [3.797284, 8.506724, 8.83529], [3.796734, 5.933302, 8.062455], [5.696249, 7.65506, 7.176746], [1.895627, 5.109636, 6.264787], [3.794733, 6.830879, 5.633361], [3.800713, 0.849401, 15.01348], [5.697571, 2.536136, 16.199344], [3.804361, 4.238406, 16.90897], [3.79647, 1.68238, 17.72583], [5.698003, 3.396154, 18.664291], [5.697822, 0.852421, 19.471063], [5.69857, 1.691278, 0.8417], [7.598053, 3.416947, 1.744671], [7.598359, 0.860218, 2.605893], [5.702055, 2.577946, 3.268857], [5.696491, 8.515372, 4.452426], [5.695094, 2.545138, 13.821574], [7.587695, 4.241759, 13.140791], [3.796449, 1.698315, 12.274162], [5.69494, 3.411039, 11.346053], [5.695269, 0.854636, 10.592803], [3.795475, 2.557368, 9.72502], [5.695444, 4.25854, 8.829851], [5.695318, 1.68502, 8.061892], [7.597411, 3.407304, 7.178635], [3.798412, 0.862599, 6.263006], [5.695784, 2.584722, 5.633242], [5.693726, 5.086376, 15.010425], [7.553731, 6.78509, 16.199221], [5.697369, 8.526342, 16.895602], [5.698304, 5.928018, 17.747825], [7.599694, 7.659009, 18.639396], [7.600657, 5.106057, 19.466153], [7.597518, 5.949854, 0.866615], [1.899327, 7.667559, 1.753215], [1.899555, 5.10694, 2.623926], [7.597266, 6.830562, 3.270754], [7.59794, 4.26399, 4.455696], [7.551472, 6.788292, 13.81742], [1.895626, 8.457696, 13.192341], [5.695608, 5.945848, 12.25048], [7.597522, 7.675055, 11.373123], [7.598869, 5.109601, 10.596075], [5.695069, 6.803566, 9.720693], [7.593809, 8.506612, 8.835444], [7.594063, 5.9326, 8.063535], [1.896003, 7.658655, 7.178007], [5.696218, 5.11114, 6.260405], [7.596198, 6.832397, 5.632151]]}, "relaxed_by_dft_angstrom": {"symbols": ["Rh", "Rh", "Rh", "Rh", "Rh", "Rh", "Rh", "Rh", "Rh", "Rh", "Rh", "Rh", "Rh", "Rh", "Rh", "Rh", "Rh", "Rh", "Rh", "Rh", "Rh", "Rh", "Sc", "Rh", "Rh", "Rh", "Rh", "Rh", "Rh", "Rh", "Rh", "Rh", "Rh", "Rh", "Rh", "Rh", "Rh", "Rh", "Rh", "Rh", "Rh", "Rh", "Rh", "Rh", "Rh", "Rh", "Rh", "Rh", "Rh", "Rh", "Rh", "Rh", "Rh", "Rh", "Rh", "Rh", "Rh", "Rh", "Rh", "Rh", "Rh", "Rh", "Rh", "Rh", "Rh", "Rh", "Rh", "Rh", "Rh", "Rh", "Rh", "Rh", "Rh", "Rh", "Rh", "Rh", "Rh", "Rh", "Rh", "Rh", "Rh", "Rh", "Rh", "Rh", "Rh", "Rh", "Rh", "Rh"], "cell": [[7.5994, 0.0, 0.0], [0.0, 8.496387, 0.0], [1.89985, 0.849639, 19.427952]], "positions": [[7.595075, 0.845052, 15.01177], [1.897331, 2.506423, 16.200442], [7.58613, 4.237193, 16.91134], [7.598681, 1.682354, 17.722605], [1.89733, 3.426385, 18.617643], [9.497075, 0.848985, 19.453405], [1.892743, 1.688607, 0.840953], [3.797683, 3.422187, 1.75899], [3.797025, 0.860594, 2.625419], [1.89444, 2.578014, 3.269994], [1.897974, 8.517831, 4.459804], [1.896202, 2.503166, 13.8156], [3.807438, 4.239828, 13.14036], [7.593468, 1.698184, 12.276188], [1.896239, 3.439304, 11.396664], [1.895759, 0.853131, 10.608836], [7.599554, 2.55592, 9.726579], [1.896834, 4.256582, 8.841619], [1.896558, 1.688315, 8.072222], [3.793289, 3.408327, 7.17813], [7.591538, 0.864158, 6.260334], [1.896304, 2.580446, 5.636156], [1.89684, 5.091306, 15.011269], [3.842365, 6.789189, 16.205235], [1.897228, 8.451493, 16.858781], [1.897149, 5.951572, 17.709826], [3.793752, 7.662979, 18.642077], [3.793433, 5.105219, 19.466625], [3.797766, 5.93641, 0.844531], [5.696765, 7.667537, 1.753285], [5.695981, 5.105811, 2.62658], [3.797858, 6.828754, 3.270831], [3.794454, 4.265231, 4.458406], [3.842419, 6.795973, 13.817142], [5.695908, 8.534297, 13.161161], [1.896258, 5.966483, 12.292076], [3.791765, 7.676563, 11.370557], [3.790547, 5.11004, 10.596943], [1.896376, 6.81327, 9.69704], [3.797619, 8.505912, 8.833357], [3.797963, 5.933309, 8.061364], [5.696363, 7.656264, 7.175573], [1.895953, 5.109531, 6.260821], [3.79507, 6.832499, 5.633322], [3.797302, 0.845494, 15.011334], [5.697088, 2.536257, 16.199245], [3.807821, 4.237378, 16.911666], [3.795444, 1.68246, 17.722825], [5.69711, 3.39899, 18.668252], [5.69691, 0.851632, 19.468238], [5.701547, 1.688606, 0.839811], [7.596736, 3.415349, 1.746322], [7.597444, 0.85821, 2.608874], [5.700793, 2.574506, 3.269745], [5.695698, 8.516335, 4.454082], [5.695371, 2.544613, 13.823355], [7.584244, 4.239854, 13.140122], [3.798043, 1.69788, 12.276422], [5.695631, 3.411593, 11.341951], [5.695769, 0.855174, 10.593346], [3.792078, 2.555769, 9.727179], [5.695456, 4.25951, 8.829396], [5.695724, 1.684575, 8.062609], [7.59884, 3.408925, 7.178594], [3.800884, 0.862768, 6.260818], [5.695877, 2.58885, 5.634133], [5.696352, 5.099054, 15.009627], [7.552244, 6.789774, 16.204899], [5.697082, 8.52947, 16.89065], [5.697168, 5.924025, 17.748955], [7.600472, 7.663289, 18.642399], [7.600891, 5.105351, 19.46686], [7.596472, 5.944969, 0.866537], [1.898095, 7.66713, 1.75354], [1.898863, 5.106653, 2.622859], [7.597141, 6.827256, 3.272768], [7.598779, 4.264759, 4.455062], [7.549172, 6.795549, 13.816825], [1.896048, 8.450871, 13.188518], [5.695464, 5.939446, 12.253542], [7.599652, 7.676555, 11.370727], [7.600918, 5.110107, 10.596862], [5.695592, 6.801344, 9.724501], [7.594371, 8.505765, 8.833619], [7.593987, 5.931387, 8.063867], [1.895727, 7.661347, 7.173956], [5.696328, 5.111865, 6.256995], [7.596282, 6.836117, 5.633273]]}}, {"cell": "Σ5(210) tilt boundary with one Sc", "site": "in place of one Rh, 0.4 Å from site 3, 12 neighbours at 2.66–3.27 Å and the next at 3.51", "energy_from_the_grain_eV": -0.557, "k_mesh": [4, 4, 2], "energy_eV": -560260.1457086956, "stress_GPa": [[1.7156, -0.0023, 0.0021], [-0.0023, 1.9663, 0.446], [0.0021, 0.446, -0.8482]], "total_site_moment_bohr_magnetons": 0.0, "start_made_by": "relaxation in the learned potential PET-OMat", "start_angstrom": {"symbols": ["Rh", "Rh", "Rh", "Rh", "Rh", "Rh", "Rh", "Rh", "Rh", "Rh", "Rh", "Rh", "Rh", "Rh", "Rh", "Rh", "Rh", "Rh", "Rh", "Rh", "Rh", "Rh", "Rh", "Rh", "Rh", "Rh", "Rh", "Rh", "Rh", "Rh", "Rh", "Rh", "Rh", "Rh", "Rh", "Rh", "Rh", "Rh", "Rh", "Rh", "Rh", "Rh", "Rh", "Rh", "Rh", "Rh", "Rh", "Rh", "Rh", "Rh", "Rh", "Rh", "Sc", "Rh", "Rh", "Rh", "Rh", "Rh", "Rh", "Rh", "Rh", "Rh", "Rh", "Rh", "Rh", "Rh", "Rh", "Rh", "Rh", "Rh", "Rh", "Rh", "Rh", "Rh", "Rh", "Rh", "Rh", "Rh", "Rh", "Rh", "Rh", "Rh", "Rh", "Rh", "Rh", "Rh", "Rh", "Rh"], "cell": [[7.5994, 0.0, 0.0], [0.0, 8.496387, 0.0], [1.89985, 0.849639, 19.427952]], "positions": [[7.592948, 0.857102, 14.988747], [1.896577, 2.631244, 16.187542], [7.592157, 4.335363, 16.852712], [7.59999, 1.780815, 17.722962], [1.89695, 3.507659, 18.635741], [9.496638, 0.956322, 19.452643], [1.886151, 1.78777, 0.842304], [3.797637, 3.521743, 1.664671], [3.796043, 0.936289, 2.585907], [1.993447, 2.74455, 3.253082], [2.002793, 8.446215, 4.495695], [1.896667, 2.451924, 13.820471], [3.795469, 4.187717, 13.198203], [7.596751, 1.636189, 12.276108], [1.896997, 3.350121, 11.391449], [1.896324, 0.777283, 10.617002], [7.596049, 2.477733, 9.731233], [1.89584, 4.169062, 8.847842], [1.890155, 1.601817, 8.078294], [3.796641, 3.329213, 7.173292], [7.595669, 0.779075, 6.23883], [1.886814, 2.465438, 5.611864], [1.894588, 5.100702, 14.994529], [3.798987, 6.882534, 16.17922], [1.896853, 8.584579, 16.822076], [1.896791, 6.033399, 17.701974], [3.791775, 7.769431, 18.619589], [3.786443, 5.209235, 19.423486], [3.796662, 6.029144, 0.814033], [5.725971, 7.773743, 1.749103], [5.689297, 5.203696, 2.578903], [3.796753, 6.924031, 3.24027], [3.797118, 4.34536, 4.450225], [3.797929, 6.698168, 13.818784], [5.695625, 8.437628, 13.194408], [1.897259, 5.882705, 12.278967], [3.795691, 7.59931, 11.39385], [3.79564, 5.023752, 10.61869], [1.897599, 6.724533, 9.734424], [3.796682, 8.419412, 8.857039], [3.796376, 5.845083, 8.088457], [5.702875, 7.574567, 7.190874], [1.890961, 5.025387, 6.274553], [3.796972, 6.713985, 5.648936], [3.798179, 0.857109, 14.988519], [5.696543, 2.616331, 16.177413], [3.800548, 4.335155, 16.852712], [3.793557, 1.781249, 17.7231], [5.696821, 3.517338, 18.595152], [5.6969, 0.953524, 19.441541], [5.706761, 1.787907, 0.84131], [7.59675, 3.509877, 1.745132], [7.59764, 1.005729, 3.003188], [5.600513, 2.742098, 3.252832], [5.589485, 8.449047, 4.493322], [5.696658, 2.454009, 13.813591], [7.597354, 4.18803, 13.193121], [3.796195, 1.637351, 12.275305], [5.694808, 3.351016, 11.387967], [5.696195, 0.777671, 10.61598], [3.795995, 2.477124, 9.726432], [5.697309, 4.169293, 8.846939], [5.703059, 1.60173, 8.077974], [7.596907, 3.320647, 7.180269], [3.796841, 0.792614, 6.315284], [5.706107, 2.467157, 5.612396], [5.696821, 5.097979, 14.987964], [7.593802, 6.883219, 16.178127], [5.696359, 8.586698, 16.859835], [5.696965, 6.032849, 17.705725], [7.6019, 7.769182, 18.61998], [7.607691, 5.209369, 19.42327], [7.59651, 6.065469, 0.822362], [1.86745, 7.773495, 1.749285], [1.905362, 5.204561, 2.578466], [7.595813, 6.846085, 3.267417], [7.595659, 4.18768, 4.445504], [7.594895, 6.697763, 13.816001], [1.897477, 8.436695, 13.195781], [5.695886, 5.882131, 12.276883], [7.595893, 7.598443, 11.393451], [7.596357, 5.025824, 10.611995], [5.694773, 6.724431, 9.734604], [7.596336, 8.415787, 8.858039], [7.596294, 5.847042, 8.075906], [1.891511, 7.574656, 7.190697], [5.702414, 5.025989, 6.274732], [7.59656, 6.739035, 5.622489]]}, "relaxed_by_dft_angstrom": {"symbols": ["Rh", "Rh", "Rh", "Rh", "Rh", "Rh", "Rh", "Rh", "Rh", "Rh", "Rh", "Rh", "Rh", "Rh", "Rh", "Rh", "Rh", "Rh", "Rh", "Rh", "Rh", "Rh", "Rh", "Rh", "Rh", "Rh", "Rh", "Rh", "Rh", "Rh", "Rh", "Rh", "Rh", "Rh", "Rh", "Rh", "Rh", "Rh", "Rh", "Rh", "Rh", "Rh", "Rh", "Rh", "Rh", "Rh", "Rh", "Rh", "Rh", "Rh", "Rh", "Rh", "Sc", "Rh", "Rh", "Rh", "Rh", "Rh", "Rh", "Rh", "Rh", "Rh", "Rh", "Rh", "Rh", "Rh", "Rh", "Rh", "Rh", "Rh", "Rh", "Rh", "Rh", "Rh", "Rh", "Rh", "Rh", "Rh", "Rh", "Rh", "Rh", "Rh", "Rh", "Rh", "Rh", "Rh", "Rh", "Rh"], "cell": [[7.5994, 0.0, 0.0], [0.0, 8.496387, 0.0], [1.89985, 0.849639, 19.427952]], "positions": [[7.593117, 0.863565, 14.98727], [1.896263, 2.636994, 16.18688], [7.592779, 4.340124, 16.85353], [7.603372, 1.784015, 17.725727], [1.896971, 3.515209, 18.63984], [9.496462, 0.965434, 19.457646], [1.889241, 1.793977, 0.840502], [3.796641, 3.528926, 1.671049], [3.796947, 0.938658, 2.583537], [1.989529, 2.749932, 3.250947], [1.997229, 8.450907, 4.490008], [1.895974, 2.446961, 13.81894], [3.794328, 4.18242, 13.197083], [7.595256, 1.630549, 12.278537], [1.896493, 3.345203, 11.390014], [1.896677, 0.772158, 10.620512], [7.596499, 2.471294, 9.725539], [1.896682, 4.164799, 8.846818], [1.894185, 1.59479, 8.079603], [3.796519, 3.328891, 7.161852], [7.596235, 0.771284, 6.246742], [1.88641, 2.463561, 5.611239], [1.895441, 5.100051, 14.993186], [3.799498, 6.892146, 16.176882], [1.896671, 8.588251, 16.814711], [1.896619, 6.041731, 17.703578], [3.790303, 7.777478, 18.62169], [3.785348, 5.21569, 19.425067], [3.796465, 6.02965, 0.812552], [5.721939, 7.78214, 1.761104], [5.684942, 5.206233, 2.582008], [3.79682, 6.921239, 3.243576], [3.79685, 4.335592, 4.464474], [3.799981, 6.690318, 13.820057], [5.694772, 8.432804, 13.197838], [1.896463, 5.878767, 12.28357], [3.796024, 7.594976, 11.395188], [3.795396, 5.019014, 10.620631], [1.897847, 6.722128, 9.731982], [3.796821, 8.416286, 8.854601], [3.796738, 5.839548, 8.087238], [5.698175, 7.569738, 7.184622], [1.883853, 5.022187, 6.27164], [3.796965, 6.7057, 5.644993], [3.799171, 0.865292, 14.987683], [5.696853, 2.621444, 16.18074], [3.799997, 4.340265, 16.853043], [3.789235, 1.784766, 17.725512], [5.69641, 3.527858, 18.593142], [5.696339, 0.955905, 19.443237], [5.704004, 1.794272, 0.840074], [7.596569, 3.521303, 1.744008], [7.596381, 0.997976, 2.988619], [5.603986, 2.74984, 3.250757], [5.596539, 8.451195, 4.489941], [5.69674, 2.450403, 13.814695], [7.598201, 4.182848, 13.192639], [3.797155, 1.633032, 12.279412], [5.696232, 3.345521, 11.38606], [5.696104, 0.772367, 10.617828], [3.796185, 2.475453, 9.725141], [5.696799, 4.165082, 8.846153], [5.699215, 1.59492, 8.078556], [7.596441, 3.314898, 7.178262], [3.796832, 0.788385, 6.299013], [5.70706, 2.46368, 5.61108], [5.697223, 5.089824, 14.98171], [7.59339, 6.890933, 16.176781], [5.696361, 8.594952, 16.869663], [5.696396, 6.038403, 17.703098], [7.602875, 7.777463, 18.62178], [7.607631, 5.215677, 19.425154], [7.596593, 6.079416, 0.82393], [1.871143, 7.782392, 1.7626], [1.908568, 5.206587, 2.582053], [7.595622, 6.846357, 3.266766], [7.597107, 4.194866, 4.442742], [7.592249, 6.692349, 13.81768], [1.898171, 8.430454, 13.202038], [5.696123, 5.876953, 12.27879], [7.596402, 7.592125, 11.393878], [7.597021, 5.020474, 10.615404], [5.695194, 6.721686, 9.732317], [7.596377, 8.411412, 8.853712], [7.596371, 5.840007, 8.077085], [1.895563, 7.570131, 7.184741], [5.709873, 5.022156, 6.270727], [7.596966, 6.734774, 5.623732]]}}, {"cell": "clean Σ9(221) tilt boundary", "k_mesh": [4, 4, 2], "energy_eV": -615856.3910071611, "stress_GPa": [[0.2942, -0.0, -0.0], [-0.0, -0.4854, -0.0], [-0.0, -0.0, -0.7075]], "total_site_moment_bohr_magnetons": 0.0, "start_made_by": "relaxation in the learned potential PET-OMat", "start_angstrom": {"symbols": ["Rh", "Rh", "Rh", "Rh", "Rh", "Rh", "Rh", "Rh", "Rh", "Rh", "Rh", "Rh", "Rh", "Rh", "Rh", "Rh", "Rh", "Rh", "Rh", "Rh", "Rh", "Rh", "Rh", "Rh", "Rh", "Rh", "Rh", "Rh", "Rh", "Rh", "Rh", "Rh", "Rh", "Rh", "Rh", "Rh", "Rh", "Rh", "Rh", "Rh", "Rh", "Rh", "Rh", "Rh", "Rh", "Rh", "Rh", "Rh", "Rh", "Rh", "Rh", "Rh", "Rh", "Rh", "Rh", "Rh", "Rh", "Rh", "Rh", "Rh", "Rh", "Rh", "Rh", "Rh", "Rh", "Rh", "Rh", "Rh", "Rh", "Rh", "Rh", "Rh", "Rh", "Rh", "Rh", "Rh", "Rh", "Rh", "Rh", "Rh", "Rh", "Rh", "Rh", "Rh", "Rh", "Rh", "Rh", "Rh", "Rh", "Rh", "Rh", "Rh", "Rh", "Rh", "Rh", "Rh"], "cell": [[8.060381, -0.0, -0.0], [-0.0, 8.060381, -0.0], [0.0, 0.0, 20.782022]], "positions": [[3.3586, 7.579174, 16.051456], [4.701997, 1.852554, 16.621307], [3.3586, 4.03587, 17.299337], [4.701997, 6.291034, 17.965432], [3.3586, 0.482644, 18.555604], [4.701997, 2.700612, 19.188815], [3.3586, 4.92499, 19.835748], [4.701997, 7.198304, 20.455529], [0.671807, 1.362302, 0.320441], [2.015203, 3.58027, 0.953652], [0.671807, 5.832261, 1.543824], [2.015203, 0.027043, 2.209919], [0.671807, 2.21036, 2.887949], [2.015203, 4.54412, 3.4578], [0.671807, 6.694467, 4.010562], [2.015203, 2.664277, 5.107683], [2.015203, 5.428828, 15.498694], [3.3586, 1.398637, 14.401573], [2.015203, 3.548984, 13.848811], [3.3586, 5.882744, 13.27896], [2.015203, 8.066061, 12.600929], [3.3586, 2.260843, 11.934835], [2.015203, 4.512834, 11.344663], [3.3586, 6.730802, 10.711452], [2.015203, 0.8948, 10.064519], [3.3586, 3.168114, 9.444737], [2.015203, 5.392493, 8.797804], [3.3586, 7.61046, 8.164593], [2.015203, 1.80207, 7.574421], [3.3586, 4.057234, 6.908327], [2.015203, 6.240551, 6.230296], [3.3586, 0.51393, 5.660445], [6.045394, 7.579174, 16.051456], [7.388791, 1.852554, 16.621307], [6.045394, 4.03587, 17.299337], [7.388791, 6.291034, 17.965432], [6.045394, 0.482644, 18.555604], [7.388791, 2.700612, 19.188815], [6.045394, 4.92499, 19.835748], [7.388791, 7.198304, 20.455529], [3.3586, 1.362302, 0.320441], [4.701997, 3.58027, 0.953652], [3.3586, 5.832261, 1.543824], [4.701997, 0.027043, 2.209919], [3.3586, 2.21036, 2.887949], [4.701997, 4.54412, 3.4578], [3.3586, 6.694467, 4.010562], [4.701997, 2.664277, 5.107683], [4.701997, 5.428828, 15.498694], [6.045394, 1.398637, 14.401573], [4.701997, 3.548984, 13.848811], [6.045394, 5.882744, 13.27896], [4.701997, 8.066061, 12.600929], [6.045394, 2.260843, 11.934835], [4.701997, 4.512834, 11.344663], [6.045394, 6.730802, 10.711452], [4.701997, 0.8948, 10.064519], [6.045394, 3.168114, 9.444737], [4.701997, 5.392493, 8.797804], [6.045394, 7.61046, 8.164593], [4.701997, 1.80207, 7.574421], [6.045394, 4.057234, 6.908327], [4.701997, 6.240551, 6.230296], [6.045394, 0.51393, 5.660445], [0.671807, 7.579174, 16.051456], [2.015203, 1.852554, 16.621307], [0.671807, 4.03587, 17.299337], [2.015203, 6.291034, 17.965432], [0.671807, 0.482644, 18.555604], [2.015203, 2.700612, 19.188815], [0.671807, 4.92499, 19.835748], [2.015203, 7.198304, 20.455529], [6.045394, 1.362302, 0.320441], [7.388791, 3.58027, 0.953652], [6.045394, 5.832261, 1.543824], [7.388791, 0.027043, 2.209919], [6.045394, 2.21036, 2.887949], [7.388791, 4.54412, 3.4578], [6.045394, 6.694467, 4.010562], [7.388791, 2.664277, 5.107683], [7.388791, 5.428828, 15.498694], [0.671807, 1.398637, 14.401573], [7.388791, 3.548984, 13.848811], [0.671807, 5.882744, 13.27896], [7.388791, 8.066061, 12.600929], [0.671807, 2.260843, 11.934835], [7.388791, 4.512834, 11.344663], [0.671807, 6.730802, 10.711452], [7.388791, 0.8948, 10.064519], [0.671807, 3.168114, 9.444737], [7.388791, 5.392493, 8.797804], [0.671807, 7.61046, 8.164593], [7.388791, 1.80207, 7.574421], [0.671807, 4.057234, 6.908327], [7.388791, 6.240551, 6.230296], [0.671807, 0.51393, 5.660445]]}, "relaxed_by_dft_angstrom": {"symbols": ["Rh", "Rh", "Rh", "Rh", "Rh", "Rh", "Rh", "Rh", "Rh", "Rh", "Rh", "Rh", "Rh", "Rh", "Rh", "Rh", "Rh", "Rh", "Rh", "Rh", "Rh", "Rh", "Rh", "Rh", "Rh", "Rh", "Rh", "Rh", "Rh", "Rh", "Rh", "Rh", "Rh", "Rh", "Rh", "Rh", "Rh", "Rh", "Rh", "Rh", "Rh", "Rh", "Rh", "Rh", "Rh", "Rh", "Rh", "Rh", "Rh", "Rh", "Rh", "Rh", "Rh", "Rh", "Rh", "Rh", "Rh", "Rh", "Rh", "Rh", "Rh", "Rh", "Rh", "Rh", "Rh", "Rh", "Rh", "Rh", "Rh", "Rh", "Rh", "Rh", "Rh", "Rh", "Rh", "Rh", "Rh", "Rh", "Rh", "Rh", "Rh", "Rh", "Rh", "Rh", "Rh", "Rh", "Rh", "Rh", "Rh", "Rh", "Rh", "Rh", "Rh", "Rh", "Rh", "Rh"], "cell": [[8.060381, 0.0, 0.0], [0.0, 8.060381, 0.0], [0.0, 0.0, 20.782022]], "positions": [[3.3586, 7.581341, 16.048625], [4.701997, 1.863163, 16.630248], [3.3586, 4.046292, 17.308897], [4.701997, 6.29341, 17.966564], [3.3586, 0.483321, 18.555436], [4.701997, 2.701338, 19.191984], [3.3586, 4.923671, 19.841101], [4.701997, 7.199623, 20.450177], [0.671807, 1.361575, 0.317271], [2.015203, 3.579593, 0.95382], [0.671807, 5.829884, 1.542692], [2.015203, 0.016621, 2.200359], [0.671807, 2.199751, 2.879008], [2.015203, 4.541954, 3.460631], [0.671807, 6.699629, 4.013869], [2.015203, 2.669439, 5.104376], [2.015203, 5.423666, 15.495387], [3.3586, 1.393475, 14.40488], [2.015203, 3.551151, 13.851642], [3.3586, 5.893353, 13.270019], [2.015203, 8.076483, 12.59137], [3.3586, 2.26322, 11.933703], [2.015203, 4.513511, 11.344831], [3.3586, 6.731529, 10.708282], [2.015203, 0.893481, 10.059166], [3.3586, 3.169433, 9.45009], [2.015203, 5.391766, 8.800973], [3.3586, 7.609784, 8.164425], [2.015203, 1.799694, 7.575553], [3.3586, 4.046812, 6.917886], [2.015203, 6.229941, 6.239237], [3.3586, 0.511763, 5.657614], [6.045394, 7.581341, 16.048625], [7.388791, 1.863163, 16.630248], [6.045394, 4.046292, 17.308897], [7.388791, 6.29341, 17.966564], [6.045394, 0.483321, 18.555436], [7.388791, 2.701338, 19.191984], [6.045394, 4.923671, 19.841101], [7.388791, 7.199623, 20.450177], [3.3586, 1.361575, 0.317271], [4.701997, 3.579593, 0.95382], [3.3586, 5.829884, 1.542692], [4.701997, 0.016621, 2.200359], [3.3586, 2.199751, 2.879008], [4.701997, 4.541954, 3.460631], [3.3586, 6.699629, 4.013869], [4.701997, 2.669439, 5.104376], [4.701997, 5.423666, 15.495387], [6.045394, 1.393475, 14.40488], [4.701997, 3.551151, 13.851642], [6.045394, 5.893353, 13.270019], [4.701997, 8.076483, 12.59137], [6.045394, 2.26322, 11.933703], [4.701997, 4.513511, 11.344831], [6.045394, 6.731529, 10.708282], [4.701997, 0.893481, 10.059166], [6.045394, 3.169433, 9.45009], [4.701997, 5.391766, 8.800973], [6.045394, 7.609784, 8.164425], [4.701997, 1.799694, 7.575553], [6.045394, 4.046812, 6.917886], [4.701997, 6.229941, 6.239237], [6.045394, 0.511763, 5.657614], [0.671807, 7.581341, 16.048625], [2.015203, 1.863163, 16.630248], [0.671807, 4.046292, 17.308897], [2.015203, 6.29341, 17.966564], [0.671807, 0.483321, 18.555436], [2.015203, 2.701338, 19.191984], [0.671807, 4.923671, 19.841101], [2.015203, 7.199623, 20.450177], [6.045394, 1.361575, 0.317271], [7.388791, 3.579593, 0.95382], [6.045394, 5.829884, 1.542692], [7.388791, 0.016621, 2.200359], [6.045394, 2.199751, 2.879008], [7.388791, 4.541954, 3.460631], [6.045394, 6.699629, 4.013869], [7.388791, 2.669439, 5.104376], [7.388791, 5.423666, 15.495387], [0.671807, 1.393475, 14.40488], [7.388791, 3.551151, 13.851642], [0.671807, 5.893353, 13.270019], [7.388791, 8.076483, 12.59137], [0.671807, 2.26322, 11.933703], [7.388791, 4.513511, 11.344831], [0.671807, 6.731529, 10.708282], [7.388791, 0.893481, 10.059166], [0.671807, 3.169433, 9.45009], [7.388791, 5.391766, 8.800973], [0.671807, 7.609784, 8.164425], [7.388791, 1.799694, 7.575553], [0.671807, 4.046812, 6.917886], [7.388791, 6.229941, 6.239237], [0.671807, 0.511763, 5.657614]]}}, {"cell": "Σ9(221) tilt boundary with one Sc", "site": "in place of one Rh, 0.3 Å from site 2, with like sites only 2.69 Å apart, 11 neighbours at 2.49–2.97 Å and the next at 3.46", "energy_from_the_grain_eV": -0.324, "k_mesh": [4, 4, 2], "energy_eV": -611584.32937369, "stress_GPa": [[-0.2829, -0.0, -0.0], [-0.0, -1.5246, 0.2523], [-0.0, 0.2523, -1.4499]], "total_site_moment_bohr_magnetons": 0.0, "start_made_by": "relaxation in the learned potential PET-OMat", "start_angstrom": {"symbols": ["Rh", "Rh", "Rh", "Rh", "Rh", "Rh", "Rh", "Rh", "Rh", "Rh", "Rh", "Rh", "Rh", "Rh", "Rh", "Rh", "Rh", "Rh", "Rh", "Rh", "Rh", "Rh", "Rh", "Rh", "Rh", "Rh", "Rh", "Rh", "Rh", "Rh", "Rh", "Rh", "Rh", "Rh", "Rh", "Rh", "Rh", "Rh", "Rh", "Rh", "Rh", "Rh", "Rh", "Rh", "Rh", "Rh", "Rh", "Rh", "Rh", "Rh", "Rh", "Rh", "Rh", "Rh", "Rh", "Rh", "Rh", "Rh", "Rh", "Rh", "Rh", "Rh", "Rh", "Rh", "Sc", "Rh", "Rh", "Rh", "Rh", "Rh", "Rh", "Rh", "Rh", "Rh", "Rh", "Rh", "Rh", "Rh", "Rh", "Rh", "Rh", "Rh", "Rh", "Rh", "Rh", "Rh", "Rh", "Rh", "Rh", "Rh", "Rh", "Rh", "Rh", "Rh", "Rh", "Rh"], "cell": [[8.060381, 0.0, 0.0], [0.0, 8.060381, 0.0], [0.0, 0.0, 20.782022]], "positions": [[3.363911, 7.546261, 16.047479], [4.702941, 1.818772, 16.66042], [3.37221, 4.030359, 17.361219], [4.702941, 6.257868, 17.983418], [3.355041, 0.446942, 18.561236], [4.702941, 2.661389, 19.21861], [3.363616, 4.897507, 19.876259], [4.702941, 7.178934, 20.464233], [0.672751, 1.351474, 0.352527], [2.01505, 3.564641, 0.974916], [0.672751, 5.817116, 1.550507], [2.017677, 0.000395, 2.213385], [0.672751, 2.181372, 2.892895], [2.015205, 4.540161, 3.470339], [0.672751, 6.692837, 4.024321], [2.016208, 2.682289, 5.113287], [2.033967, 5.307049, 15.519939], [3.344918, 1.440354, 14.430147], [2.042071, 3.616689, 13.738261], [3.357301, 5.947856, 13.313642], [2.004252, 8.113624, 12.634777], [3.36613, 2.277397, 11.919288], [2.024666, 4.552675, 11.309056], [3.355809, 6.771952, 10.72464], [2.015, 0.917042, 10.058334], [3.362836, 3.194661, 9.444962], [2.017665, 5.423674, 8.799046], [3.359214, 7.633994, 8.165167], [2.016499, 1.820463, 7.575434], [3.361085, 4.070933, 6.920835], [2.015927, 6.253059, 6.24594], [3.360163, 0.525471, 5.654083], [6.041972, 7.546261, 16.047479], [7.378114, 1.839045, 16.671039], [6.033673, 4.030359, 17.361219], [7.402986, 6.280174, 17.972325], [6.050842, 0.446942, 18.561236], [7.39159, 2.671418, 19.215477], [6.042267, 4.897507, 19.876259], [7.394114, 7.185834, 20.459445], [3.357213, 1.340273, 0.336627], [4.702941, 3.567617, 0.961742], [3.358098, 5.819132, 1.560048], [4.702941, 0.003424, 2.213356], [3.361941, 2.18428, 2.896241], [4.702941, 4.53587, 3.465746], [3.361165, 6.691501, 4.028126], [4.702941, 2.683376, 5.114805], [4.702941, 5.376684, 15.525583], [6.060964, 1.440354, 14.430147], [4.702941, 3.575306, 13.821549], [6.048582, 5.947856, 13.313642], [4.702941, 8.113084, 12.608336], [6.039752, 2.277397, 11.919288], [4.702941, 4.553319, 11.348785], [6.050074, 6.771952, 10.72464], [4.702941, 0.912976, 10.055849], [6.043046, 3.194661, 9.444962], [4.702941, 5.424348, 8.813308], [6.046669, 7.633994, 8.165167], [4.702941, 1.820242, 7.57704], [6.044798, 4.070933, 6.920835], [4.702941, 6.252743, 6.253213], [6.04572, 0.525471, 5.654083], [0.672751, 7.530603, 15.722048], [2.027769, 1.839045, 16.671039], [0.672751, 4.027356, 17.34129], [2.002896, 6.280174, 17.972325], [0.672751, 0.449711, 18.541193], [2.014293, 2.671418, 19.215477], [0.672751, 4.906805, 19.849038], [2.011769, 7.185834, 20.459445], [6.04867, 1.340273, 0.336627], [7.390833, 3.564641, 0.974916], [6.047784, 5.819132, 1.560048], [7.388206, 0.000395, 2.213385], [6.043942, 2.18428, 2.896241], [7.390678, 4.540161, 3.470339], [6.044717, 6.691501, 4.028126], [7.389675, 2.682289, 5.113287], [7.371916, 5.307049, 15.519939], [0.672751, 1.589529, 14.418407], [7.363812, 3.616689, 13.738261], [0.672751, 5.894087, 13.267441], [7.401631, 8.113624, 12.634777], [0.672751, 2.292252, 11.902965], [7.381217, 4.552675, 11.309056], [0.672751, 6.770868, 10.719226], [7.390883, 0.917042, 10.058334], [0.672751, 3.198483, 9.434272], [7.388218, 5.423674, 8.799046], [0.672751, 7.634321, 8.165294], [7.389384, 1.820463, 7.575434], [0.672751, 4.070768, 6.916219], [7.389955, 6.253059, 6.24594], [0.672751, 0.525317, 5.653488]]}, "relaxed_by_dft_angstrom": {"symbols": ["Rh", "Rh", "Rh", "Rh", "Rh", "Rh", "Rh", "Rh", "Rh", "Rh", "Rh", "Rh", "Rh", "Rh", "Rh", "Rh", "Rh", "Rh", "Rh", "Rh", "Rh", "Rh", "Rh", "Rh", "Rh", "Rh", "Rh", "Rh", "Rh", "Rh", "Rh", "Rh", "Rh", "Rh", "Rh", "Rh", "Rh", "Rh", "Rh", "Rh", "Rh", "Rh", "Rh", "Rh", "Rh", "Rh", "Rh", "Rh", "Rh", "Rh", "Rh", "Rh", "Rh", "Rh", "Rh", "Rh", "Rh", "Rh", "Rh", "Rh", "Rh", "Rh", "Rh", "Rh", "Sc", "Rh", "Rh", "Rh", "Rh", "Rh", "Rh", "Rh", "Rh", "Rh", "Rh", "Rh", "Rh", "Rh", "Rh", "Rh", "Rh", "Rh", "Rh", "Rh", "Rh", "Rh", "Rh", "Rh", "Rh", "Rh", "Rh", "Rh", "Rh", "Rh", "Rh", "Rh"], "cell": [[8.060381, 0.0, 0.0], [0.0, 8.060381, 0.0], [0.0, 0.0, 20.782022]], "positions": [[3.366541, 7.559536, 16.062593], [4.702941, 1.837062, 16.64499], [3.373932, 4.036648, 17.35849], [4.702941, 6.262715, 17.987803], [3.350748, 0.454319, 18.557217], [4.702941, 2.662109, 19.215227], [3.366711, 4.899441, 19.874446], [4.702941, 7.182999, 20.464862], [0.672751, 1.357978, 0.348903], [2.01379, 3.567299, 0.974429], [0.672751, 5.820288, 1.547144], [2.018018, 0.003379, 2.212617], [0.672751, 2.180058, 2.892735], [2.014274, 4.542873, 3.468183], [0.672751, 6.694172, 4.023659], [2.017223, 2.684512, 5.112107], [2.041574, 5.320722, 15.519498], [3.349369, 1.429033, 14.421564], [2.037304, 3.60288, 13.762984], [3.358178, 5.931795, 13.303062], [2.007082, 8.104374, 12.628159], [3.366105, 2.279837, 11.920718], [2.022462, 4.545469, 11.315907], [3.356707, 6.764307, 10.719655], [2.014598, 0.916177, 10.061241], [3.363657, 3.191881, 9.447008], [2.016756, 5.420611, 8.799185], [3.359932, 7.632282, 8.165209], [2.016917, 1.820027, 7.574412], [3.360117, 4.072726, 6.921554], [2.015105, 6.255403, 6.24681], [3.361099, 0.5269, 5.654307], [6.039342, 7.559536, 16.062593], [7.379275, 1.849567, 16.65297], [6.031951, 4.036648, 17.35849], [7.402727, 6.279062, 17.977892], [6.055134, 0.454319, 18.557217], [7.38937, 2.677739, 19.211626], [6.039172, 4.899441, 19.874446], [7.395356, 7.18842, 20.458527], [3.355592, 1.342443, 0.333374], [4.702941, 3.565746, 0.966733], [3.359011, 5.821301, 1.560088], [4.702941, 0.007114, 2.212954], [3.362083, 2.185226, 2.898576], [4.702941, 4.537363, 3.468867], [3.360306, 6.693517, 4.028039], [4.702941, 2.685699, 5.117683], [4.702941, 5.39209, 15.523268], [6.056513, 1.429033, 14.421564], [4.702941, 3.565039, 13.839456], [6.047704, 5.931795, 13.303062], [4.702941, 8.104565, 12.603756], [6.039778, 2.279837, 11.920718], [4.702941, 4.548467, 11.353519], [6.049175, 6.764307, 10.719655], [4.702941, 0.910227, 10.060181], [6.042225, 3.191881, 9.447008], [4.702941, 5.420138, 8.810152], [6.04595, 7.632282, 8.165209], [4.702941, 1.820053, 7.579214], [6.045766, 4.072726, 6.921554], [4.702941, 6.2523, 6.249095], [6.044784, 0.5269, 5.654307], [0.672751, 7.5191, 15.760963], [2.026608, 1.849567, 16.65297], [0.672751, 4.031171, 17.331253], [2.003156, 6.279062, 17.977892], [0.672751, 0.462444, 18.531718], [2.016513, 2.677739, 19.211626], [0.672751, 4.907324, 19.848421], [2.010526, 7.18842, 20.458527], [6.050291, 1.342443, 0.333374], [7.392092, 3.567299, 0.974429], [6.046872, 5.821301, 1.560088], [7.387864, 0.003379, 2.212617], [6.0438, 2.185226, 2.898576], [7.391609, 4.542873, 3.468183], [6.045577, 6.693517, 4.028039], [7.38866, 2.684512, 5.112107], [7.364308, 5.320722, 15.519498], [0.672751, 1.549752, 14.403335], [7.368578, 3.60288, 13.762984], [0.672751, 5.890501, 13.273359], [7.398801, 8.104374, 12.628159], [0.672751, 2.290725, 11.900901], [7.383421, 4.545469, 11.315907], [0.672751, 6.761951, 10.720096], [7.391285, 0.916177, 10.061241], [0.672751, 3.194293, 9.434799], [7.389126, 5.420611, 8.799185], [0.672751, 7.632782, 8.169073], [7.388966, 1.820027, 7.574412], [0.672751, 4.072253, 6.913686], [7.390778, 6.255403, 6.24681], [0.672751, 0.525167, 5.656419]]}}, {"cell": "Σ9(221) tilt boundary with one Sc", "site": "in place of one Rh, 0.2 Å from site 3, with like sites only 2.69 Å apart, 12 neighbours at 2.65–3.12 Å and the next at 3.52", "energy_from_the_grain_eV": -0.115, "k_mesh": [4, 4, 2], "energy_eV": -611584.117012463, "stress_GPa": [[-0.6201, -0.0, -0.0], [-0.0, -1.1267, -0.4528], [-0.0, -0.4528, -1.6369]], "total_site_moment_bohr_magnetons": 0.0, "start_made_by": "relaxation in the learned potential PET-OMat", "start_angstrom": {"symbols": ["Rh", "Sc", "Rh", "Rh", "Rh", "Rh", "Rh", "Rh", "Rh", "Rh", "Rh", "Rh", "Rh", "Rh", "Rh", "Rh", "Rh", "Rh", "Rh", "Rh", "Rh", "Rh", "Rh", "Rh", "Rh", "Rh", "Rh", "Rh", "Rh", "Rh", "Rh", "Rh", "Rh", "Rh", "Rh", "Rh", "Rh", "Rh", "Rh", "Rh", "Rh", "Rh", "Rh", "Rh", "Rh", "Rh", "Rh", "Rh", "Rh", "Rh", "Rh", "Rh", "Rh", "Rh", "Rh", "Rh", "Rh", "Rh", "Rh", "Rh", "Rh", "Rh", "Rh", "Rh", "Rh", "Rh", "Rh", "Rh", "Rh", "Rh", "Rh", "Rh", "Rh", "Rh", "Rh", "Rh", "Rh", "Rh", "Rh", "Rh", "Rh", "Rh", "Rh", "Rh", "Rh", "Rh", "Rh", "Rh", "Rh", "Rh", "Rh", "Rh", "Rh", "Rh", "Rh", "Rh"], "cell": [[8.060381, 0.0, 0.0], [0.0, 8.060381, 0.0], [0.0, 0.0, 20.782022]], "positions": [[3.361444, 7.5585, 16.044858], [4.702941, 2.033629, 16.551072], [3.319294, 4.125322, 17.391846], [4.702941, 6.337706, 17.98042], [3.365466, 0.533138, 18.54668], [4.702941, 2.744155, 19.237811], [3.360904, 4.974204, 19.873366], [4.702941, 7.242462, 20.458455], [0.672751, 1.394189, 0.33015], [2.017068, 3.613223, 0.96502], [0.672751, 5.862545, 1.553177], [2.016655, 0.048615, 2.220783], [0.672751, 2.23413, 2.875639], [2.015608, 4.564986, 3.48407], [0.672751, 6.722098, 4.019718], [2.014194, 2.652967, 5.102536], [2.011838, 5.415015, 15.501736], [3.339169, 1.33141, 14.363239], [2.022031, 3.513687, 13.881445], [3.362476, 5.858129, 13.271765], [2.004119, 8.02597, 12.561314], [3.360599, 2.239908, 11.920456], [2.017856, 4.484883, 11.349795], [3.361506, 6.701492, 10.696171], [2.014435, 0.872126, 10.052257], [3.357389, 3.150179, 9.443266], [2.014288, 5.369014, 8.796498], [3.359116, 7.588872, 8.163519], [2.015313, 1.784836, 7.577948], [3.359664, 4.027069, 6.913283], [2.015754, 6.207181, 6.233795], [3.358857, 0.503162, 5.677056], [6.044438, 7.5585, 16.044858], [7.38459, 1.906583, 16.613873], [6.086589, 4.125322, 17.391846], [7.40249, 6.370093, 17.990124], [6.040416, 0.533138, 18.54668], [7.384571, 2.728667, 19.204035], [6.044979, 4.974204, 19.873366], [7.398667, 7.227625, 20.486254], [3.35953, 1.392868, 0.327897], [4.702941, 3.621704, 0.993038], [3.360218, 5.863409, 1.56694], [4.702941, 0.047626, 2.209311], [3.357984, 2.230805, 2.880299], [4.702941, 4.563837, 3.486503], [3.360144, 6.725577, 4.022712], [4.702941, 2.651745, 5.104285], [4.702941, 5.373079, 15.510027], [6.066713, 1.33141, 14.363239], [4.702941, 3.509541, 13.830646], [6.043406, 5.858129, 13.271765], [4.702941, 8.043986, 12.579901], [6.045284, 2.239908, 11.920456], [4.702941, 4.491312, 11.3232], [6.044377, 6.701492, 10.696171], [4.702941, 0.869411, 10.05618], [6.048494, 3.150179, 9.443266], [4.702941, 5.36997, 8.792842], [6.046767, 7.588872, 8.163519], [4.702941, 1.783297, 7.57827], [6.046218, 4.027069, 6.913283], [4.702941, 6.207774, 6.233588], [6.047025, 0.503162, 5.677056], [0.672751, 7.593018, 16.06123], [2.021292, 1.906583, 16.613873], [0.672751, 4.071868, 17.326036], [2.003392, 6.370093, 17.990124], [0.672751, 0.520828, 18.559281], [2.021311, 2.728667, 19.204035], [0.672751, 4.954754, 19.85165], [2.007215, 7.227625, 20.486254], [6.046352, 1.392868, 0.327897], [7.388814, 3.613223, 0.96502], [6.045665, 5.863409, 1.56694], [7.389227, 0.048615, 2.220783], [6.047899, 2.230805, 2.880299], [7.390274, 4.564986, 3.48407], [6.045739, 6.725577, 4.022712], [7.391689, 2.652967, 5.102536], [7.394044, 5.415015, 15.501736], [0.672751, 1.356169, 14.397963], [7.383852, 3.513687, 13.881445], [0.672751, 5.854477, 13.263742], [7.401764, 8.02597, 12.561314], [0.672751, 2.238503, 11.936595], [7.388027, 4.484883, 11.349795], [0.672751, 6.704038, 10.700951], [7.391447, 0.872126, 10.052257], [0.672751, 3.150494, 9.45356], [7.391595, 5.369014, 8.796498], [0.672751, 7.586378, 8.16035], [7.39057, 1.784836, 7.577948], [0.672751, 4.028106, 6.918825], [7.390128, 6.207181, 6.233795], [0.672751, 0.501182, 5.67503]]}, "relaxed_by_dft_angstrom": {"symbols": ["Rh", "Sc", "Rh", "Rh", "Rh", "Rh", "Rh", "Rh", "Rh", "Rh", "Rh", "Rh", "Rh", "Rh", "Rh", "Rh", "Rh", "Rh", "Rh", "Rh", "Rh", "Rh", "Rh", "Rh", "Rh", "Rh", "Rh", "Rh", "Rh", "Rh", "Rh", "Rh", "Rh", "Rh", "Rh", "Rh", "Rh", "Rh", "Rh", "Rh", "Rh", "Rh", "Rh", "Rh", "Rh", "Rh", "Rh", "Rh", "Rh", "Rh", "Rh", "Rh", "Rh", "Rh", "Rh", "Rh", "Rh", "Rh", "Rh", "Rh", "Rh", "Rh", "Rh", "Rh", "Rh", "Rh", "Rh", "Rh", "Rh", "Rh", "Rh", "Rh", "Rh", "Rh", "Rh", "Rh", "Rh", "Rh", "Rh", "Rh", "Rh", "Rh", "Rh", "Rh", "Rh", "Rh", "Rh", "Rh", "Rh", "Rh", "Rh", "Rh", "Rh", "Rh", "Rh", "Rh"], "cell": [[8.060381, 0.0, 0.0], [0.0, 8.060381, 0.0], [0.0, 0.0, 20.782022]], "positions": [[3.360381, 7.55479, 16.041665], [4.702941, 2.016461, 16.559907], [3.320304, 4.120575, 17.381535], [4.702941, 6.348919, 17.980074], [3.36515, 0.534251, 18.540192], [4.702941, 2.744644, 19.238725], [3.363469, 4.971867, 19.866647], [4.702941, 7.237458, 20.458651], [0.672751, 1.396167, 0.328571], [2.019198, 3.613558, 0.964529], [0.672751, 5.859643, 1.556751], [2.01592, 0.050959, 2.221944], [0.672751, 2.236575, 2.877949], [2.018427, 4.564082, 3.478625], [0.672751, 6.716235, 4.021805], [2.013176, 2.65727, 5.104154], [2.00913, 5.407522, 15.501354], [3.345707, 1.344451, 14.369218], [2.018313, 3.509555, 13.875825], [3.366438, 5.858582, 13.276656], [2.001924, 8.023761, 12.570445], [3.358602, 2.238933, 11.926548], [2.017399, 4.483446, 11.349059], [3.360018, 6.701558, 10.700069], [2.015058, 0.870114, 10.054727], [3.358719, 3.149781, 9.445057], [2.014974, 5.369993, 8.798028], [3.358911, 7.591549, 8.165411], [2.014356, 1.785151, 7.578787], [3.36111, 4.029654, 6.911291], [2.016694, 6.210725, 6.236127], [3.358884, 0.507284, 5.674532], [6.045502, 7.55479, 16.041665], [7.376239, 1.913237, 16.610058], [6.085579, 4.120575, 17.381535], [7.404562, 6.373673, 17.988239], [6.040732, 0.534251, 18.540192], [7.382496, 2.725512, 19.198456], [6.042414, 4.971867, 19.866647], [7.39799, 7.224847, 20.486378], [3.3586, 1.390758, 0.325338], [4.702941, 3.619308, 0.998517], [3.359051, 5.864527, 1.565528], [4.702941, 0.048779, 2.206056], [3.357309, 2.229922, 2.88154], [4.702941, 4.565624, 3.48273], [3.360852, 6.726408, 4.022703], [4.702941, 2.654811, 5.103617], [4.702941, 5.376999, 15.517686], [6.060175, 1.344451, 14.369218], [4.702941, 3.517249, 13.823113], [6.039445, 5.858582, 13.276656], [4.702941, 8.039135, 12.590053], [6.04728, 2.238933, 11.926548], [4.702941, 4.494014, 11.323031], [6.045864, 6.701558, 10.700069], [4.702941, 0.870566, 10.062556], [6.047164, 3.149781, 9.445057], [4.702941, 5.372235, 8.793603], [6.046971, 7.591549, 8.165411], [4.702941, 1.783006, 7.580748], [6.044772, 4.029654, 6.911291], [4.702941, 6.210803, 6.23437], [6.046999, 0.507284, 5.674532], [0.672751, 7.578622, 16.05236], [2.029644, 1.913237, 16.610058], [0.672751, 4.073066, 17.330732], [2.001321, 6.373673, 17.988239], [0.672751, 0.524376, 18.553913], [2.023386, 2.725512, 19.198456], [0.672751, 4.953835, 19.846957], [2.007893, 7.224847, 20.486378], [6.047283, 1.390758, 0.325338], [7.386684, 3.613558, 0.964529], [6.046831, 5.864527, 1.565528], [7.389963, 0.050959, 2.221944], [6.048573, 2.229922, 2.88154], [7.387455, 4.564082, 3.478625], [6.04503, 6.726408, 4.022703], [7.392707, 2.65727, 5.104154], [7.396753, 5.407522, 15.501354], [0.672751, 1.355137, 14.401002], [7.38757, 3.509555, 13.875825], [0.672751, 5.847427, 13.263691], [7.403958, 8.023761, 12.570445], [0.672751, 2.233283, 11.936259], [7.388484, 4.483446, 11.349059], [0.672751, 6.702215, 10.70628], [7.390824, 0.870114, 10.054727], [0.672751, 3.150005, 9.453045], [7.390908, 5.369993, 8.798028], [0.672751, 7.586954, 8.162642], [7.391526, 1.785151, 7.578787], [0.672751, 4.031166, 6.919765], [7.389188, 6.210725, 6.236127], [0.672751, 0.501737, 5.672629]]}}, {"cell": "Σ9(221) tilt boundary with one Sc", "site": "in place of one Rh, 0.2 Å from site 4, with like sites only 2.69 Å apart, 11 neighbours at 2.64–2.88 Å and the next at 3.52", "energy_from_the_grain_eV": -0.101, "k_mesh": [4, 4, 2], "energy_eV": -611584.1104507796, "stress_GPa": [[-0.8002, -0.0, -0.0], [-0.0, -1.7186, -0.139], [-0.0, -0.139, -1.0886]], "total_site_moment_bohr_magnetons": 0.0, "start_made_by": "relaxation in the learned potential PET-OMat", "start_angstrom": {"symbols": ["Rh", "Rh", "Rh", "Rh", "Rh", "Rh", "Rh", "Rh", "Rh", "Rh", "Rh", "Rh", "Rh", "Rh", "Rh", "Rh", "Rh", "Rh", "Rh", "Rh", "Rh", "Rh", "Rh", "Rh", "Rh", "Rh", "Rh", "Rh", "Rh", "Rh", "Rh", "Rh", "Rh", "Rh", "Rh", "Rh", "Rh", "Rh", "Rh", "Rh", "Rh", "Rh", "Rh", "Rh", "Rh", "Rh", "Rh", "Rh", "Rh", "Rh", "Rh", "Rh", "Rh", "Rh", "Rh", "Rh", "Rh", "Rh", "Rh", "Rh", "Rh", "Rh", "Rh", "Rh", "Rh", "Rh", "Sc", "Rh", "Rh", "Rh", "Rh", "Rh", "Rh", "Rh", "Rh", "Rh", "Rh", "Rh", "Rh", "Rh", "Rh", "Rh", "Rh", "Rh", "Rh", "Rh", "Rh", "Rh", "Rh", "Rh", "Rh", "Rh", "Rh", "Rh", "Rh", "Rh"], "cell": [[8.060381, 0.0, 0.0], [0.0, 8.060381, 0.0], [0.0, 0.0, 20.782022]], "positions": [[3.388424, 7.619745, 16.111054], [4.702941, 1.93459, 16.608183], [3.354508, 4.095252, 17.30217], [4.702941, 6.308092, 17.995329], [3.373467, 0.530481, 18.588196], [4.702941, 2.733614, 19.181479], [3.349633, 4.942457, 19.841093], [4.702941, 7.214004, 20.468821], [0.672751, 1.38873, 0.326153], [2.013358, 3.605447, 0.960641], [0.672751, 5.855905, 1.575833], [2.015435, 0.042434, 2.216968], [0.672751, 2.228481, 2.878713], [2.018312, 4.556008, 3.488206], [0.672751, 6.714147, 4.017361], [2.015071, 2.652102, 5.10825], [2.036869, 5.568601, 15.427363], [3.361666, 1.360817, 14.404069], [2.014235, 3.537651, 13.91086], [3.371998, 5.835798, 13.207198], [2.016011, 8.050837, 12.594593], [3.358157, 2.245659, 11.94849], [2.013683, 4.476096, 11.338152], [3.359213, 6.709144, 10.702639], [2.015108, 0.876745, 10.068789], [3.359814, 3.144839, 9.450772], [2.015783, 5.370475, 8.798972], [3.359455, 7.591605, 8.169593], [2.015719, 1.779345, 7.58057], [3.359153, 4.027769, 6.920776], [2.016224, 6.210994, 6.238202], [3.359915, 0.501389, 5.670658], [6.017458, 7.619745, 16.111054], [7.359159, 1.828439, 16.650932], [6.051374, 4.095252, 17.30217], [7.38892, 6.324385, 17.983423], [6.032416, 0.530481, 18.588196], [7.391088, 2.740512, 19.202018], [6.056249, 4.942457, 19.841093], [7.391245, 7.22455, 20.4665], [3.366141, 1.383766, 0.341333], [4.702941, 3.605273, 0.960769], [3.356567, 5.844338, 1.554772], [4.702941, 0.042256, 2.199799], [3.359598, 2.226543, 2.88504], [4.702941, 4.556439, 3.480017], [3.363099, 6.716567, 4.016183], [4.702941, 2.654783, 5.107816], [4.702941, 5.496224, 15.480067], [6.044216, 1.360817, 14.404069], [4.702941, 3.535277, 13.899969], [6.033884, 5.835798, 13.207198], [4.702941, 8.049918, 12.58913], [6.047725, 2.245659, 11.94849], [4.702941, 4.474107, 11.334076], [6.04667, 6.709144, 10.702639], [4.702941, 0.877, 10.066593], [6.046068, 3.144839, 9.450772], [4.702941, 5.370777, 8.797247], [6.046427, 7.591605, 8.169593], [4.702941, 1.780658, 7.580534], [6.046729, 4.027769, 6.920776], [4.702941, 6.211061, 6.237158], [6.045968, 0.501389, 5.670658], [0.672751, 7.618977, 16.116092], [2.046723, 1.828439, 16.650932], [0.672751, 4.041996, 17.113539], [2.016962, 6.324385, 17.983423], [0.672751, 0.525113, 18.580777], [2.014794, 2.740512, 19.202018], [0.672751, 4.951971, 19.849396], [2.014637, 7.22455, 20.4665], [6.039741, 1.383766, 0.341333], [7.392524, 3.605447, 0.960641], [6.049315, 5.844338, 1.554772], [7.390447, 0.042434, 2.216968], [6.046284, 2.226543, 2.88504], [7.38757, 4.556008, 3.488206], [6.042783, 6.716567, 4.016183], [7.390811, 2.652102, 5.10825], [7.369014, 5.568601, 15.427363], [0.672751, 1.365653, 14.417691], [7.391647, 3.537651, 13.91086], [0.672751, 5.849636, 13.222634], [7.389871, 8.050837, 12.594593], [0.672751, 2.246378, 11.957645], [7.392199, 4.476096, 11.338152], [0.672751, 6.708426, 10.703849], [7.390775, 0.876745, 10.068789], [0.672751, 3.144141, 9.453073], [7.3901, 5.370475, 8.798972], [0.672751, 7.591242, 8.169742], [7.390163, 1.779345, 7.58057], [0.672751, 4.027264, 6.921722], [7.389658, 6.210994, 6.238202], [0.672751, 0.499337, 5.670967]]}, "relaxed_by_dft_angstrom": {"symbols": ["Rh", "Rh", "Rh", "Rh", "Rh", "Rh", "Rh", "Rh", "Rh", "Rh", "Rh", "Rh", "Rh", "Rh", "Rh", "Rh", "Rh", "Rh", "Rh", "Rh", "Rh", "Rh", "Rh", "Rh", "Rh", "Rh", "Rh", "Rh", "Rh", "Rh", "Rh", "Rh", "Rh", "Rh", "Rh", "Rh", "Rh", "Rh", "Rh", "Rh", "Rh", "Rh", "Rh", "Rh", "Rh", "Rh", "Rh", "Rh", "Rh", "Rh", "Rh", "Rh", "Rh", "Rh", "Rh", "Rh", "Rh", "Rh", "Rh", "Rh", "Rh", "Rh", "Rh", "Rh", "Rh", "Rh", "Sc", "Rh", "Rh", "Rh", "Rh", "Rh", "Rh", "Rh", "Rh", "Rh", "Rh", "Rh", "Rh", "Rh", "Rh", "Rh", "Rh", "Rh", "Rh", "Rh", "Rh", "Rh", "Rh", "Rh", "Rh", "Rh", "Rh", "Rh", "Rh", "Rh"], "cell": [[8.060381, 0.0, 0.0], [0.0, 8.060381, 0.0], [0.0, 0.0, 20.782022]], "positions": [[3.393062, 7.608984, 16.090269], [4.702941, 1.91398, 16.626813], [3.354722, 4.085084, 17.30705], [4.702941, 6.308359, 17.988188], [3.377695, 0.520503, 18.589681], [4.702941, 2.72519, 19.185086], [3.347674, 4.941045, 19.832218], [4.702941, 7.205895, 20.470242], [0.672751, 1.383017, 0.3292], [2.012313, 3.602281, 0.954962], [0.672751, 5.85241, 1.582095], [2.014527, 0.040808, 2.218478], [0.672751, 2.234043, 2.8766], [2.018567, 4.553466, 3.484796], [0.672751, 6.713463, 4.018689], [2.014846, 2.65598, 5.110719], [2.027269, 5.552266, 15.437165], [3.363767, 1.384871, 14.410956], [2.013417, 3.547348, 13.89199], [3.371048, 5.847084, 13.220272], [2.016455, 8.059816, 12.603951], [3.359413, 2.245353, 11.943925], [2.013808, 4.485597, 11.341091], [3.358381, 6.716701, 10.709839], [2.015397, 0.879304, 10.067594], [3.359841, 3.148475, 9.451748], [2.016061, 5.374843, 8.803553], [3.35877, 7.593729, 8.169455], [2.015358, 1.780984, 7.581457], [3.358547, 4.031711, 6.923611], [2.01726, 6.21118, 6.238034], [3.359565, 0.50509, 5.667179], [6.01282, 7.608984, 16.090269], [7.368437, 1.810942, 16.65875], [6.051161, 4.085084, 17.30705], [7.390638, 6.324855, 17.976226], [6.028187, 0.520503, 18.589681], [7.393731, 2.735819, 19.195478], [6.058208, 4.941045, 19.832218], [7.392845, 7.219243, 20.464127], [3.367656, 1.377224, 0.344445], [4.702941, 3.603332, 0.957234], [3.355329, 5.839233, 1.553523], [4.702941, 0.039563, 2.204975], [3.357503, 2.226837, 2.886653], [4.702941, 4.554374, 3.475508], [3.365246, 6.7144, 4.016053], [4.702941, 2.662079, 5.110576], [4.702941, 5.473774, 15.486834], [6.042115, 1.384871, 14.410956], [4.702941, 3.543489, 13.872103], [6.034835, 5.847084, 13.220272], [4.702941, 8.056232, 12.600176], [6.046469, 2.245353, 11.943925], [4.702941, 4.486029, 11.335625], [6.047501, 6.716701, 10.709839], [4.702941, 0.875814, 10.063764], [6.046041, 3.148475, 9.451748], [4.702941, 5.374662, 8.802311], [6.047112, 7.593729, 8.169455], [4.702941, 1.782828, 7.580913], [6.047335, 4.031711, 6.923611], [4.702941, 6.213726, 6.239602], [6.046318, 0.50509, 5.667179], [0.672751, 7.61153, 16.093638], [2.037445, 1.810942, 16.65875], [0.672751, 4.021536, 17.114729], [2.015244, 6.324855, 17.976226], [0.672751, 0.521456, 18.578785], [2.012151, 2.735819, 19.195478], [0.672751, 4.951455, 19.841617], [2.013037, 7.219243, 20.464127], [6.038226, 1.377224, 0.344445], [7.393569, 3.602281, 0.954962], [6.050554, 5.839233, 1.553523], [7.391356, 0.040808, 2.218478], [6.048379, 2.226837, 2.886653], [7.387315, 4.553466, 3.484796], [6.040636, 6.7144, 4.016053], [7.391036, 2.65598, 5.110719], [7.378613, 5.552266, 15.437165], [0.672751, 1.390373, 14.419012], [7.392465, 3.547348, 13.89199], [0.672751, 5.864788, 13.233168], [7.389427, 8.059816, 12.603951], [0.672751, 2.246992, 11.953021], [7.392074, 4.485597, 11.341091], [0.672751, 6.717192, 10.710075], [7.390485, 0.879304, 10.067594], [0.672751, 3.147742, 9.453734], [7.389822, 5.374843, 8.803553], [0.672751, 7.592649, 8.171239], [7.390524, 1.780984, 7.581457], [0.672751, 4.031533, 6.92335], [7.388622, 6.21118, 6.238034], [0.672751, 0.501437, 5.669725]]}}, {"cell": "clean Σ5(100) twist boundary", "k_mesh": [4, 4, 2], "energy_eV": -641516.1895458375, "stress_GPa": [[0.8023, 0.0, -0.0], [0.0, 0.8023, -0.0], [-0.0, -0.0, -0.1472]], "total_site_moment_bohr_magnetons": 0.0, "start_made_by": "relaxation in the learned potential PET-OMat", "start_angstrom": {"symbols": ["Rh", "Rh", "Rh", "Rh", "Rh", "Rh", "Rh", "Rh", "Rh", "Rh", "Rh", "Rh", "Rh", "Rh", "Rh", "Rh", "Rh", "Rh", "Rh", "Rh", "Rh", "Rh", "Rh", "Rh", "Rh", "Rh", "Rh", "Rh", "Rh", "Rh", "Rh", "Rh", "Rh", "Rh", "Rh", "Rh", "Rh", "Rh", "Rh", "Rh", "Rh", "Rh", "Rh", "Rh", "Rh", "Rh", "Rh", "Rh", "Rh", "Rh", "Rh", "Rh", "Rh", "Rh", "Rh", "Rh", "Rh", "Rh", "Rh", "Rh", "Rh", "Rh", "Rh", "Rh", "Rh", "Rh", "Rh", "Rh", "Rh", "Rh", "Rh", "Rh", "Rh", "Rh", "Rh", "Rh", "Rh", "Rh", "Rh", "Rh", "Rh", "Rh", "Rh", "Rh", "Rh", "Rh", "Rh", "Rh", "Rh", "Rh", "Rh", "Rh", "Rh", "Rh", "Rh", "Rh", "Rh", "Rh", "Rh", "Rh"], "cell": [[8.060381, -2.686794, 0.0], [2.686794, 8.060381, 0.0], [0.0, 0.0, 19.503282]], "positions": [[8.083359, 2.701958, 15.791338], [2.668111, 2.695696, 15.791338], [2.692072, 5.36479, 15.791338], [8.062528, -2.67476, 15.519738], [8.059397, 0.032864, 15.791338], [9.422802, 4.045449, 17.599945], [4.035563, 4.025347, 17.599945], [6.715907, 1.372307, 17.599945], [1.328668, 1.352205, 17.599945], [1.345544, 4.042224, 17.627482], [0.002148, 0.012033, 0.010569], [8.048191, 0.004111, 0.010569], [8.054606, 2.713164, 0.010569], [2.696864, 2.68449, 0.010569], [2.703279, 5.393543, 0.010569], [1.328668, 1.352205, 1.924476], [1.345544, 4.042224, 1.896938], [9.422802, 4.045449, 1.924476], [4.035563, 4.025347, 1.924476], [6.715907, 1.372307, 1.924476], [2.668111, 2.695696, 3.733082], [2.692072, 5.36479, 3.733082], [5.375735, 2.698827, 4.004682], [8.059397, 0.032864, 3.733082], [8.083359, 2.701958, 3.733082], [2.972624, 6.206444, 13.484723], [7.778846, -0.80879, 13.484723], [7.241705, 2.98251, 13.484723], [9.405925, 1.35543, 13.756323], [3.509765, 2.415144, 13.484723], [7.537876, 1.098317, 11.676117], [1.602657, 2.174174, 11.676117], [9.148812, 3.22348, 11.676117], [3.213594, 4.299337, 11.676117], [5.375735, 2.698827, 11.64858], [9.405925, 1.35543, 9.76221], [3.480039, 2.423431, 9.76221], [2.964337, 6.176718, 9.76221], [7.787133, -0.779064, 9.76221], [7.271431, 2.974223, 9.76221], [3.213594, 4.299337, 7.848304], [8.062528, -2.67476, 7.875841], [7.537876, 1.098317, 7.848304], [1.602657, 2.174174, 7.848304], [9.148812, 3.22348, 7.848304], [7.778846, -0.80879, 6.039697], [7.241705, 2.98251, 6.039697], [9.405925, 1.35543, 5.768097], [3.509765, 2.415144, 6.039697], [2.972624, 6.206444, 6.039697], [2.709772, 0.015165, 15.791338], [8.041698, 5.382489, 15.791338], [5.378866, -0.008797, 15.791338], [5.375735, 2.698827, 15.519738], [5.372603, 5.406451, 15.791338], [4.049214, 1.358655, 17.599945], [6.722357, -1.34824, 17.599945], [4.029113, 6.745894, 17.599945], [6.702255, 4.038999, 17.599945], [4.032338, -1.331364, 17.627482], [5.375735, 2.698827, 0.010569], [5.361397, 5.377698, 0.010569], [2.681018, 0.026371, 0.010569], [8.070451, 5.371283, 0.010569], [5.390072, 0.019956, 0.010569], [6.702255, 4.038999, 1.924476], [4.032338, -1.331364, 1.896938], [4.049214, 1.358655, 1.924476], [6.722357, -1.34824, 1.924476], [4.029113, 6.745894, 1.924476], [8.041698, 5.382489, 3.733082], [5.378866, -0.008797, 3.733082], [8.062528, -2.67476, 4.004682], [5.372603, 5.406451, 3.733082], [2.709772, 0.015165, 3.733082], [5.659418, 0.832857, 13.484723], [5.092052, 4.564797, 13.484723], [1.868117, 0.295716, 13.484723], [4.032338, -1.331364, 13.756323], [8.883352, 5.101938, 13.484723], [4.851082, 6.471904, 11.676117], [6.976245, 4.860968, 11.676117], [3.775225, 0.536686, 11.676117], [5.900388, -1.07425, 11.676117], [8.062528, -2.67476, 11.64858], [4.032338, -1.331364, 9.76221], [8.853626, 5.110225, 9.76221], [5.65113, 0.803131, 9.76221], [5.100339, 4.594523, 9.76221], [1.897844, 0.287429, 9.76221], [5.900388, -1.07425, 7.848304], [5.375735, 2.698827, 7.875841], [4.851082, 6.471904, 7.848304], [6.976245, 4.860968, 7.848304], [3.775225, 0.536686, 7.848304], [5.092052, 4.564797, 6.039697], [1.868117, 0.295716, 6.039697], [4.032338, -1.331364, 5.768097], [8.883352, 5.101938, 6.039697], [5.659418, 0.832857, 6.039697]]}, "relaxed_by_dft_angstrom": {"symbols": ["Rh", "Rh", "Rh", "Rh", "Rh", "Rh", "Rh", "Rh", "Rh", "Rh", "Rh", "Rh", "Rh", "Rh", "Rh", "Rh", "Rh", "Rh", "Rh", "Rh", "Rh", "Rh", "Rh", "Rh", "Rh", "Rh", "Rh", "Rh", "Rh", "Rh", "Rh", "Rh", "Rh", "Rh", "Rh", "Rh", "Rh", "Rh", "Rh", "Rh", "Rh", "Rh", "Rh", "Rh", "Rh", "Rh", "Rh", "Rh", "Rh", "Rh", "Rh", "Rh", "Rh", "Rh", "Rh", "Rh", "Rh", "Rh", "Rh", "Rh", "Rh", "Rh", "Rh", "Rh", "Rh", "Rh", "Rh", "Rh", "Rh", "Rh", "Rh", "Rh", "Rh", "Rh", "Rh", "Rh", "Rh", "Rh", "Rh", "Rh", "Rh", "Rh", "Rh", "Rh", "Rh", "Rh", "Rh", "Rh", "Rh", "Rh", "Rh", "Rh", "Rh", "Rh", "Rh", "Rh", "Rh", "Rh", "Rh", "Rh"], "cell": [[8.060381, -2.686794, 0.0], [2.686794, 8.060381, 0.0], [0.0, 0.0, 19.503282]], "positions": [[8.09272, 2.694908, 15.78222], [2.65875, 2.702746, 15.78222], [2.685023, 5.35543, 15.78222], [8.062528, -2.674761, 15.528626], [8.066447, 0.042224, 15.78222], [9.417969, 4.045945, 17.601695], [4.03606, 4.030181, 17.601695], [6.71541, 1.367473, 17.601695], [1.333501, 1.351709, 17.601695], [1.345544, 4.042224, 17.639641], [0.002147, 0.012033, 0.010569], [8.04953, 7.3e-05, 0.010569], [8.050569, 2.711825, 0.010569], [2.700901, 2.685829, 0.010569], [2.701939, 5.397581, 0.010569], [1.333501, 1.351709, 1.922726], [1.345544, 4.042224, 1.884779], [9.417969, 4.045945, 1.922726], [4.03606, 4.030181, 1.922726], [6.71541, 1.367473, 1.922726], [2.65875, 2.702746, 3.7422], [2.685023, 5.35543, 3.7422], [5.375735, 2.698827, 3.995795], [8.066447, 0.042224, 3.7422], [8.09272, 2.694908, 3.7422], [2.9726, 6.218163, 13.493841], [7.778869, -0.820509, 13.493841], [7.229986, 2.982486, 13.493841], [9.405925, 1.35543, 13.747436], [3.521483, 2.415168, 13.493841], [7.535373, 1.094152, 11.674367], [1.606822, 2.171672, 11.674367], [9.144648, 3.225982, 11.674367], [3.216097, 4.303502, 11.674367], [5.375735, 2.698827, 11.63642], [9.405925, 1.35543, 9.76221], [3.477612, 2.426925, 9.76221], [2.960843, 6.174292, 9.76221], [7.790626, -0.776638, 9.76221], [7.273857, 2.970729, 9.76221], [3.216097, 4.303502, 7.850054], [8.062528, -2.674761, 7.888], [7.535373, 1.094152, 7.850054], [1.606822, 2.171672, 7.850054], [9.144648, 3.225982, 7.850054], [7.778869, -0.820509, 6.030579], [7.229986, 2.982486, 6.030579], [9.405925, 1.35543, 5.776985], [3.521483, 2.415168, 6.030579], [2.9726, 6.218163, 6.030579], [2.719132, 0.008115, 15.78222], [8.032337, 5.389539, 15.78222], [5.371816, -0.018158, 15.78222], [5.375735, 2.698827, 15.528626], [5.379654, 5.415812, 15.78222], [4.044381, 1.359152, 17.601695], [6.722853, -1.343407, 17.601695], [4.028616, 6.741061, 17.601695], [6.707088, 4.038502, 17.601695], [4.032338, -1.331364, 17.639641], [5.375735, 2.698827, 0.010569], [5.362737, 5.373661, 0.010569], [2.676981, 0.025032, 0.010569], [8.074489, 5.372622, 0.010569], [5.388733, 0.023993, 0.010569], [6.707088, 4.038502, 1.922726], [4.032338, -1.331364, 1.884779], [4.044381, 1.359152, 1.922726], [6.722853, -1.343407, 1.922726], [4.028616, 6.741061, 1.922726], [8.032337, 5.389539, 3.7422], [5.371816, -0.018158, 3.7422], [8.062528, -2.674761, 3.995795], [5.379654, 5.415812, 3.7422], [2.719132, 0.008115, 3.7422], [5.659394, 0.844576, 13.493841], [5.092076, 4.553078, 13.493841], [1.856399, 0.295693, 13.493841], [4.032338, -1.331364, 13.747436], [8.895071, 5.101961, 13.493841], [4.84858, 6.46774, 11.674367], [6.98041, 4.858465, 11.674367], [3.77106, 0.539189, 11.674367], [5.90289, -1.070086, 11.674367], [8.062528, -2.674761, 11.63642], [4.032338, -1.331364, 9.76221], [8.8512, 5.113719, 9.76221], [5.647637, 0.800705, 9.76221], [5.103833, 4.596949, 9.76221], [1.90027, 0.283935, 9.76221], [5.90289, -1.070086, 7.850054], [5.375735, 2.698827, 7.888], [4.84858, 6.46774, 7.850054], [6.98041, 4.858465, 7.850054], [3.77106, 0.539189, 7.850054], [5.092076, 4.553078, 6.030579], [1.856399, 0.295693, 6.030579], [4.032338, -1.331364, 5.776985], [8.895071, 5.101961, 6.030579], [5.659394, 0.844576, 6.030579]]}}, {"cell": "Σ5(100) twist boundary with one Sc", "site": "in place of one Rh, 0.0 Å from site 2, 12 neighbours at 2.77–2.81 Å and the next at 3.74", "energy_from_the_grain_eV": -0.517, "k_mesh": [4, 4, 2], "energy_eV": -637244.3188001403, "stress_GPa": [[-0.0115, 0.0, -0.0], [0.0, -0.0115, -0.0], [-0.0, -0.0, -1.0042]], "total_site_moment_bohr_magnetons": 0.0, "start_made_by": "relaxation in the learned potential PET-OMat", "start_angstrom": {"symbols": ["Rh", "Rh", "Rh", "Rh", "Rh", "Rh", "Rh", "Rh", "Rh", "Rh", "Rh", "Rh", "Rh", "Rh", "Rh", "Rh", "Rh", "Rh", "Rh", "Rh", "Rh", "Rh", "Rh", "Rh", "Rh", "Rh", "Rh", "Rh", "Rh", "Rh", "Rh", "Rh", "Rh", "Rh", "Rh", "Rh", "Rh", "Rh", "Rh", "Rh", "Rh", "Rh", "Rh", "Rh", "Rh", "Rh", "Rh", "Rh", "Rh", "Rh", "Rh", "Rh", "Rh", "Rh", "Rh", "Rh", "Rh", "Rh", "Rh", "Rh", "Rh", "Rh", "Rh", "Rh", "Rh", "Rh", "Rh", "Rh", "Rh", "Rh", "Rh", "Rh", "Rh", "Rh", "Rh", "Rh", "Rh", "Rh", "Rh", "Rh", "Rh", "Rh", "Rh", "Rh", "Rh", "Rh", "Rh", "Rh", "Rh", "Rh", "Rh", "Rh", "Rh", "Rh", "Rh", "Rh", "Rh", "Sc", "Rh", "Rh"], "cell": [[8.060381, -2.686794, 0.0], [2.686794, 8.060381, 0.0], [0.0, 0.0, 19.503282]], "positions": [[8.092116, 2.697415, 15.786355], [2.660788, 2.707178, 15.786355], [2.684777, 5.360219, 15.786355], [8.063245, -2.671292, 15.533899], [8.068126, 0.044373, 15.786355], [9.415716, 4.048669, 17.604091], [4.036032, 4.03662, 17.604091], [6.716872, 1.367972, 17.604091], [1.337188, 1.355923, 17.604091], [1.346261, 4.045693, 17.635559], [0.002864, 0.015502, 0.004673], [8.053698, -0.000637, 0.007459], [8.047108, 2.711843, 0.007459], [2.705796, 2.692748, 0.007459], [2.699206, 5.405228, 0.007459], [1.32199, 1.37098, 1.903584], [1.346261, 4.045693, 1.884119], [9.430914, 4.033612, 1.903584], [4.020976, 4.021422, 1.903584], [6.731929, 1.38317, 1.903584], [2.660646, 2.705981, 3.742071], [2.685974, 5.360078, 3.742071], [5.376452, 2.702296, 3.997173], [8.06693, 0.044514, 3.742071], [8.092257, 2.698611, 3.742071], [2.976411, 6.219644, 13.501666], [7.776492, -0.815052, 13.501666], [7.232692, 2.989049, 13.501666], [9.406642, 1.358899, 13.760901], [3.520211, 2.415542, 13.501666], [7.534879, 1.1006, 11.687413], [1.60456, 2.173929, 11.687413], [9.148344, 3.230662, 11.687413], [3.218026, 4.303992, 11.687413], [5.376452, 2.702296, 11.648967], [9.406642, 1.358899, 9.780938], [3.476808, 2.448243, 9.789272], [2.94371, 6.17624, 9.789272], [7.809193, -0.771648, 9.789272], [7.276096, 2.956348, 9.789272], [3.218263, 4.298917, 7.866307], [8.063245, -2.671292, 7.903024], [7.534642, 1.105675, 7.866307], [1.599485, 2.173692, 7.866307], [9.153419, 3.230899, 7.866307], [7.745944, -0.803099, 6.036014], [7.244645, 3.019598, 6.036014], [9.406642, 1.358899, 5.78226], [3.508258, 2.384994, 6.036014], [3.006959, 6.20769, 6.036014], [2.721293, 0.012574, 15.785508], [8.03161, 5.392018, 15.785508], [5.373523, -0.016133, 15.785508], [5.376452, 2.702296, 15.533899], [5.379382, 5.420725, 15.785508], [4.046369, 1.362782, 17.601955], [6.723731, -1.341209, 17.601955], [4.029172, 6.7458, 17.601955], [6.706534, 4.041809, 17.601955], [4.033055, -1.327895, 17.640433], [5.376452, 2.702296, 0.004673], [5.363142, 5.378331, 0.010411], [2.6789, 0.028812, 0.010411], [8.074005, 5.375779, 0.010411], [5.389762, 0.026261, 0.010411], [6.708274, 4.040921, 1.921095], [4.033055, -1.327895, 1.889886], [4.044629, 1.363671, 1.921095], [6.724619, -1.339469, 1.921095], [4.028283, 6.74406, 1.921095], [8.048729, 5.391822, 3.720465], [5.373719, 0.000986, 3.720465], [8.063245, -2.671292, 3.997173], [5.379185, 5.403605, 3.720465], [2.704174, 0.01277, 3.720465], [5.659742, 0.849814, 13.502259], [5.093163, 4.554777, 13.502259], [1.855347, 0.298792, 13.502259], [4.033055, -1.327895, 13.754771], [8.897558, 5.105799, 13.502259], [4.849273, 6.471649, 11.684069], [6.980687, 4.861909, 11.684069], [3.772218, 0.542682, 11.684069], [5.903631, -1.067058, 11.684069], [8.063245, -2.671292, 11.648967], [4.033055, -1.327895, 9.770508], [8.848421, 5.116599, 9.776123], [5.648943, 0.800679, 9.776123], [5.103962, 4.603913, 9.776123], [1.904482, 0.287992, 9.776123], [5.907627, -1.065659, 7.871907], [5.376452, 2.702296, 7.903024], [4.845277, 6.47025, 7.871907], [6.982086, 4.857913, 7.871907], [3.770819, 0.546679, 7.871907], [5.062037, 4.523589, 6.032054], [1.824158, 0.329918, 6.032054], [4.033055, -1.327895, 5.78368], [8.928746, 5.074674, 6.032054], [5.690867, 0.881003, 6.032054]]}, "relaxed_by_dft_angstrom": {"symbols": ["Rh", "Rh", "Rh", "Rh", "Rh", "Rh", "Rh", "Rh", "Rh", "Rh", "Rh", "Rh", "Rh", "Rh", "Rh", "Rh", "Rh", "Rh", "Rh", "Rh", "Rh", "Rh", "Rh", "Rh", "Rh", "Rh", "Rh", "Rh", "Rh", "Rh", "Rh", "Rh", "Rh", "Rh", "Rh", "Rh", "Rh", "Rh", "Rh", "Rh", "Rh", "Rh", "Rh", "Rh", "Rh", "Rh", "Rh", "Rh", "Rh", "Rh", "Rh", "Rh", "Rh", "Rh", "Rh", "Rh", "Rh", "Rh", "Rh", "Rh", "Rh", "Rh", "Rh", "Rh", "Rh", "Rh", "Rh", "Rh", "Rh", "Rh", "Rh", "Rh", "Rh", "Rh", "Rh", "Rh", "Rh", "Rh", "Rh", "Rh", "Rh", "Rh", "Rh", "Rh", "Rh", "Rh", "Rh", "Rh", "Rh", "Rh", "Rh", "Rh", "Rh", "Rh", "Rh", "Rh", "Rh", "Sc", "Rh", "Rh"], "cell": [[8.060381, -2.686794, 0.0], [2.686794, 8.060381, 0.0], [0.0, 0.0, 19.503282]], "positions": [[8.08921, 2.69762, 15.787958], [2.663693, 2.706971, 15.787958], [2.684983, 5.363125, 15.787958], [8.063245, -2.671292, 15.53803], [8.067921, 0.041467, 15.787958], [9.415545, 4.050126, 17.603329], [4.037489, 4.03679, 17.603329], [6.715415, 1.367802, 17.603329], [1.337359, 1.354466, 17.603329], [1.346261, 4.045693, 17.632699], [0.002864, 0.015502, 0.008489], [8.052438, 0.002555, 0.00708], [8.050299, 2.713103, 0.00708], [2.702605, 2.691488, 0.00708], [2.700466, 5.402036, 0.00708], [1.322723, 1.370916, 1.904479], [1.346261, 4.045693, 1.885595], [9.430181, 4.033676, 1.904479], [4.021039, 4.022154, 1.904479], [6.731865, 1.382437, 1.904479], [2.662965, 2.707771, 3.744075], [2.684183, 5.362396, 3.744075], [5.376452, 2.702296, 3.996369], [8.068721, 0.042195, 3.744075], [8.089939, 2.69682, 3.744075], [2.97421, 6.218926, 13.501397], [7.778693, -0.814334, 13.501397], [7.233409, 2.986848, 13.501397], [9.406642, 1.358899, 13.759474], [3.519495, 2.417744, 13.501397], [7.536747, 1.097681, 11.687295], [1.607479, 2.175798, 11.687295], [9.145425, 3.228794, 11.687295], [3.216157, 4.30691, 11.687295], [5.376452, 2.702296, 11.64784], [9.406642, 1.358899, 9.779833], [3.478888, 2.449954, 9.785952], [2.942, 6.178319, 9.785952], [7.810904, -0.773728, 9.785952], [7.274016, 2.954638, 9.785952], [3.22118, 4.296986, 7.863197], [8.063245, -2.671292, 7.898028], [7.531723, 1.107606, 7.863197], [1.597555, 2.170774, 7.863197], [9.155349, 3.233818, 7.863197], [7.731537, -0.794596, 6.036413], [7.253148, 3.034004, 6.036413], [9.406642, 1.358899, 5.794497], [3.499756, 2.370587, 6.036413], [3.021367, 6.199187, 6.036413], [2.720929, 0.013698, 15.784945], [8.031974, 5.390894, 15.784945], [5.374647, -0.015769, 15.784945], [5.376452, 2.702296, 15.53803], [5.378256, 5.420361, 15.784945], [4.046176, 1.361857, 17.603333], [6.722807, -1.341016, 17.603333], [4.030097, 6.745607, 17.603333], [6.706728, 4.042734, 17.603333], [4.033055, -1.327895, 17.639938], [5.376452, 2.702296, 0.008489], [5.362739, 5.378456, 0.010862], [2.679025, 0.029215, 0.010862], [8.073879, 5.375377, 0.010862], [5.390165, 0.026135, 0.010862], [6.706237, 4.039852, 1.921618], [4.033055, -1.327895, 1.892976], [4.046667, 1.364739, 1.921618], [6.725689, -1.341507, 1.921618], [4.027215, 6.746098, 1.921618], [8.048818, 5.390766, 3.72053], [5.374775, 0.001075, 3.72053], [8.063245, -2.671292, 3.996369], [5.378129, 5.403517, 3.72053], [2.704085, 0.013825, 3.72053], [5.659225, 0.848974, 13.500957], [5.093678, 4.555617, 13.500957], [1.856186, 0.298276, 13.500957], [4.033055, -1.327895, 13.749607], [8.896718, 5.106316, 13.500957], [4.848064, 6.471251, 11.683102], [6.981084, 4.860701, 11.683102], [3.77182, 0.54389, 11.683102], [5.90484, -1.066659, 11.683102], [8.063245, -2.671292, 11.64784], [4.033055, -1.327895, 9.770798], [8.84875, 5.116194, 9.774849], [5.649347, 0.801007, 9.774849], [5.103556, 4.603585, 9.774849], [1.904154, 0.288398, 9.774849], [5.904894, -1.072692, 7.871577], [5.376452, 2.702296, 7.898028], [4.848009, 6.477284, 7.871577], [6.975051, 4.860647, 7.871577], [3.777852, 0.543945, 7.871577], [5.066407, 4.525538, 6.032504], [1.826107, 0.325547, 6.032504], [4.033055, -1.327895, 5.794107], [8.926797, 5.079044, 6.032504], [5.686497, 0.879054, 6.032504]]}}, {"cell": "Σ5(100) twist boundary with one Sc", "site": "in place of one Rh, 0.2 Å from site 1, with like sites only 2.46 Å apart, 10 neighbours at 2.46–2.80 Å and the next at 3.20", "energy_from_the_grain_eV": -0.206, "k_mesh": [4, 4, 2], "energy_eV": -637244.0087965631, "stress_GPa": [[0.0344, 0.0922, 0.337], [0.0922, 0.0123, 0.2843], [0.337, 0.2843, -0.9443]], "total_site_moment_bohr_magnetons": 0.0, "start_made_by": "relaxation in the learned potential PET-OMat", "start_angstrom": {"symbols": ["Rh", "Rh", "Rh", "Rh", "Rh", "Rh", "Rh", "Rh", "Rh", "Rh", "Rh", "Rh", "Rh", "Rh", "Rh", "Rh", "Rh", "Rh", "Rh", "Rh", "Rh", "Rh", "Rh", "Rh", "Rh", "Rh", "Rh", "Rh", "Rh", "Rh", "Rh", "Rh", "Rh", "Rh", "Rh", "Rh", "Rh", "Rh", "Rh", "Rh", "Rh", "Rh", "Rh", "Rh", "Rh", "Rh", "Rh", "Rh", "Rh", "Rh", "Rh", "Rh", "Rh", "Rh", "Rh", "Rh", "Rh", "Rh", "Rh", "Rh", "Rh", "Rh", "Rh", "Rh", "Rh", "Rh", "Rh", "Rh", "Rh", "Rh", "Rh", "Rh", "Rh", "Rh", "Sc", "Rh", "Rh", "Rh", "Rh", "Rh", "Rh", "Rh", "Rh", "Rh", "Rh", "Rh", "Rh", "Rh", "Rh", "Rh", "Rh", "Rh", "Rh", "Rh", "Rh", "Rh", "Rh", "Rh", "Rh", "Rh"], "cell": [[8.060381, -2.686794, 0.0], [2.686794, 8.060381, 0.0], [0.0, 0.0, 19.503282]], "positions": [[8.123078, 2.719249, 15.771135], [2.68666, 2.728333, 15.790344], [2.716517, 5.378839, 15.784114], [8.07777, -2.658733, 15.530929], [8.099782, 0.059981, 15.783025], [9.44634, 4.078603, 17.597964], [4.070629, 4.054365, 17.596339], [6.753546, 1.382879, 17.599685], [1.367142, 1.374576, 17.602114], [1.384755, 4.072581, 17.637604], [0.047951, 0.037111, 0.006377], [8.075275, 0.039182, -0.004956], [8.082643, 2.740845, -0.001571], [2.738264, 2.707403, 0.004522], [2.724778, 5.416289, -0.016233], [1.38352, 1.386927, 1.906248], [1.388893, 4.091465, 1.86359], [9.449537, 4.083045, 1.914363], [4.072326, 4.069688, 1.905057], [6.760561, 1.381364, 1.919812], [2.694126, 2.817854, 3.721653], [2.728357, 5.430651, 3.729485], [5.376804, 2.662622, 3.998215], [8.158516, 0.059421, 3.742537], [8.124241, 2.721259, 3.747496], [2.943059, 6.207271, 13.487634], [7.75057, -0.834486, 13.507368], [7.198552, 2.966032, 13.501127], [9.387793, 1.350289, 13.750771], [3.492271, 2.393819, 13.498341], [7.505135, 1.07877, 11.683229], [1.576311, 2.153328, 11.682679], [9.111666, 3.205858, 11.683426], [3.18359, 4.285047, 11.684697], [5.341829, 2.681889, 11.645541], [9.367807, 1.335757, 9.772784], [3.442474, 2.409265, 9.770164], [2.926839, 6.150323, 9.776187], [7.756143, -0.790598, 9.776411], [7.235392, 2.950275, 9.770556], [3.181773, 4.286739, 7.857604], [7.98574, -2.698471, 7.931994], [7.494061, 1.074616, 7.853873], [1.564882, 2.172251, 7.872116], [9.108815, 3.197587, 7.857282], [7.741133, -0.844343, 6.019534], [7.192727, 2.95492, 6.029208], [9.381602, 1.349072, 5.794603], [3.468515, 2.37239, 6.021987], [2.94891, 6.206205, 6.046289], [2.749966, 0.035036, 15.770855], [8.055786, 5.416976, 15.789864], [5.404975, 0.001479, 15.784448], [5.392156, 2.711472, 15.534344], [5.410357, 5.438328, 15.778408], [4.077438, 1.383646, 17.599356], [6.755823, -1.320882, 17.59923], [4.062551, 6.765802, 17.597114], [6.733016, 4.059027, 17.59899], [4.063853, -1.301222, 17.637231], [5.427531, 2.741586, -0.011936], [5.397441, 5.413725, 0.008739], [2.713303, 0.050267, 0.019536], [8.118821, 5.39044, -0.005418], [5.421316, 0.050938, 0.010925], [6.735353, 4.058295, 1.910893], [4.068055, -1.29801, 1.878624], [4.096006, 1.393127, 1.906445], [6.76976, -1.327594, 1.915278], [4.06975, 6.781689, 1.925342], [8.031648, 5.41484, 3.737792], [5.480182, -0.021136, 3.741529], [8.045156, -2.656695, 3.991745], [5.424469, 5.396679, 3.737521], [2.808038, 0.097714, 3.897117], [5.630209, 0.831157, 13.489449], [5.058156, 4.539165, 13.508527], [1.827202, 0.27696, 13.497024], [4.012696, -1.338377, 13.747781], [8.866931, 5.083272, 13.498871], [4.818723, 6.449629, 11.679895], [6.950501, 4.838369, 11.684601], [3.741153, 0.520253, 11.679291], [5.871552, -1.08712, 11.685365], [8.028901, -2.690765, 11.642363], [3.998064, -1.355695, 9.774857], [8.814773, 5.093307, 9.776592], [5.616165, 0.783097, 9.77167], [5.07044, 4.570037, 9.777142], [1.864739, 0.266063, 9.770517], [5.868857, -1.089854, 7.860135], [5.330399, 2.675926, 7.888764], [4.815188, 6.427309, 7.877954], [6.948515, 4.816266, 7.870779], [3.736468, 0.513819, 7.865847], [5.059095, 4.531639, 6.028986], [1.787102, 0.264789, 6.129216], [4.015413, -1.381297, 5.829881], [8.863647, 5.07037, 6.038453], [5.604753, 0.820639, 6.045649]]}, "relaxed_by_dft_angstrom": {"symbols": ["Rh", "Rh", "Rh", "Rh", "Rh", "Rh", "Rh", "Rh", "Rh", "Rh", "Rh", "Rh", "Rh", "Rh", "Rh", "Rh", "Rh", "Rh", "Rh", "Rh", "Rh", "Rh", "Rh", "Rh", "Rh", "Rh", "Rh", "Rh", "Rh", "Rh", "Rh", "Rh", "Rh", "Rh", "Rh", "Rh", "Rh", "Rh", "Rh", "Rh", "Rh", "Rh", "Rh", "Rh", "Rh", "Rh", "Rh", "Rh", "Rh", "Rh", "Rh", "Rh", "Rh", "Rh", "Rh", "Rh", "Rh", "Rh", "Rh", "Rh", "Rh", "Rh", "Rh", "Rh", "Rh", "Rh", "Rh", "Rh", "Rh", "Rh", "Rh", "Rh", "Rh", "Rh", "Sc", "Rh", "Rh", "Rh", "Rh", "Rh", "Rh", "Rh", "Rh", "Rh", "Rh", "Rh", "Rh", "Rh", "Rh", "Rh", "Rh", "Rh", "Rh", "Rh", "Rh", "Rh", "Rh", "Rh", "Rh", "Rh"], "cell": [[8.060381, -2.686794, 0.0], [2.686794, 8.060381, 0.0], [0.0, 0.0, 19.503282]], "positions": [[8.126438, 2.727784, 15.768015], [2.6926, 2.734665, 15.793833], [2.722279, 5.380762, 15.783511], [8.082327, -2.653057, 15.538952], [8.101194, 0.062412, 15.783465], [9.451091, 4.080016, 17.595902], [4.073928, 4.058185, 17.598634], [6.753576, 1.392004, 17.597345], [1.369563, 1.378088, 17.60281], [1.384515, 4.075762, 17.635882], [0.052611, 0.042234, 0.008023], [8.07515, 0.047101, -0.004027], [8.085807, 2.746036, -0.000442], [2.738379, 2.708469, 0.006277], [2.728025, 5.418081, -0.016385], [1.383751, 1.391521, 1.90744], [1.393498, 4.093763, 1.867713], [9.456309, 4.086833, 1.918265], [4.073241, 4.071095, 1.904048], [6.764608, 1.389571, 1.923661], [2.708321, 2.819767, 3.724555], [2.737298, 5.442021, 3.730557], [5.381317, 2.652064, 3.985412], [8.169172, 0.057079, 3.743495], [8.13313, 2.728985, 3.752633], [2.937065, 6.204309, 13.48656], [7.746559, -0.836494, 13.510103], [7.196122, 2.958641, 13.499159], [9.383037, 1.345961, 13.74507], [3.485777, 2.3872, 13.499589], [7.50269, 1.073941, 11.683173], [1.572624, 2.148701, 11.682392], [9.108488, 3.203012, 11.681399], [3.180714, 4.280608, 11.684619], [5.337206, 2.676756, 11.647399], [9.364102, 1.331301, 9.770872], [3.43736, 2.404107, 9.770522], [2.923935, 6.147187, 9.775073], [7.752714, -0.795452, 9.772359], [7.232886, 2.945119, 9.76975], [3.18095, 4.282834, 7.858418], [7.98254, -2.701807, 7.91936], [7.491663, 1.072169, 7.853274], [1.557877, 2.166235, 7.868534], [9.105896, 3.193403, 7.853015], [7.731272, -0.840013, 6.014623], [7.185632, 2.949497, 6.026378], [9.381707, 1.341049, 5.798718], [3.457404, 2.369012, 6.03692], [2.945082, 6.199031, 6.05243], [2.752673, 0.043179, 15.769433], [8.062905, 5.426727, 15.791471], [5.412176, 0.009428, 15.788646], [5.395646, 2.717223, 15.538869], [5.416134, 5.440489, 15.778466], [4.079774, 1.388695, 17.600514], [6.75872, -1.314488, 17.603952], [4.065845, 6.769322, 17.59672], [6.73963, 4.06613, 17.599187], [4.06724, -1.295, 17.636107], [5.430654, 2.74829, -0.008143], [5.402965, 5.418912, 0.008564], [2.715823, 0.054644, 0.020446], [8.124437, 5.393996, -0.004734], [5.423092, 0.05632, 0.015785], [6.739887, 4.065529, 1.912581], [4.069291, -1.296103, 1.882343], [4.101045, 1.396732, 1.908265], [6.770672, -1.324279, 1.912981], [4.070228, 6.782905, 1.92491], [8.028015, 5.423077, 3.740028], [5.48772, -0.01419, 3.740746], [8.060106, -2.650411, 3.980046], [5.42634, 5.39829, 3.737788], [2.797243, 0.100142, 3.882358], [5.625246, 0.825417, 13.487139], [5.053084, 4.537383, 13.511553], [1.82506, 0.268897, 13.495957], [4.009473, -1.342496, 13.743979], [8.862063, 5.075197, 13.500323], [4.813615, 6.443958, 11.677795], [6.945917, 4.834285, 11.685061], [3.736552, 0.515474, 11.678291], [5.868158, -1.091921, 11.686049], [8.024645, -2.693557, 11.643587], [3.994864, -1.362201, 9.774693], [8.808959, 5.088881, 9.776589], [5.614053, 0.776005, 9.772337], [5.068096, 4.562322, 9.776574], [1.858676, 0.260899, 9.768534], [5.864455, -1.098589, 7.85596], [5.327897, 2.67191, 7.88949], [4.814262, 6.425639, 7.877081], [6.942181, 4.811892, 7.867697], [3.735882, 0.509406, 7.870671], [5.054939, 4.5264, 6.025633], [1.803708, 0.255794, 6.131996], [4.00477, -1.375194, 5.833844], [8.863751, 5.067585, 6.031409], [5.593996, 0.817593, 6.049976]]}}, {"cell": "Σ5(100) twist boundary with one Sc", "site": "in place of one Rh, 0.1 Å from site 3, with like sites only 2.67 Å apart, 12 neighbours at 2.66–2.79 Å and the next at 3.71", "energy_from_the_grain_eV": -0.197, "k_mesh": [4, 4, 2], "energy_eV": -637244.0004046314, "stress_GPa": [[-0.0117, 0.0791, -0.0051], [0.0791, -0.0304, -0.27], [-0.0051, -0.27, -0.9062]], "total_site_moment_bohr_magnetons": 0.0, "start_made_by": "relaxation in the learned potential PET-OMat", "start_angstrom": {"symbols": ["Rh", "Rh", "Rh", "Rh", "Rh", "Rh", "Rh", "Rh", "Rh", "Rh", "Rh", "Rh", "Rh", "Rh", "Rh", "Rh", "Rh", "Sc", "Rh", "Rh", "Rh", "Rh", "Rh", "Rh", "Rh", "Rh", "Rh", "Rh", "Rh", "Rh", "Rh", "Rh", "Rh", "Rh", "Rh", "Rh", "Rh", "Rh", "Rh", "Rh", "Rh", "Rh", "Rh", "Rh", "Rh", "Rh", "Rh", "Rh", "Rh", "Rh", "Rh", "Rh", "Rh", "Rh", "Rh", "Rh", "Rh", "Rh", "Rh", "Rh", "Rh", "Rh", "Rh", "Rh", "Rh", "Rh", "Rh", "Rh", "Rh", "Rh", "Rh", "Rh", "Rh", "Rh", "Rh", "Rh", "Rh", "Rh", "Rh", "Rh", "Rh", "Rh", "Rh", "Rh", "Rh", "Rh", "Rh", "Rh", "Rh", "Rh", "Rh", "Rh", "Rh", "Rh", "Rh", "Rh", "Rh", "Rh", "Rh", "Rh"], "cell": [[8.060381, -2.686794, 0.0], [2.686794, 8.060381, 0.0], [0.0, 0.0, 19.503282]], "positions": [[8.095129, 2.681169, 15.780428], [2.651726, 2.684017, 15.775372], [2.687512, 5.341374, 15.777188], [8.06479, -2.683218, 15.530472], [8.067978, 0.032273, 15.778709], [9.418779, 4.03064, 17.607917], [4.052284, 4.002765, 17.581596], [6.704823, 1.343443, 17.584057], [1.345442, 1.350372, 17.588627], [1.348392, 4.028223, 17.635784], [0.017595, 0.004587, -0.020198], [8.050958, -0.0142, 0.010246], [8.041894, 2.689805, -0.007951], [2.699251, 2.663319, 0.007387], [2.709063, 5.364228, -0.010767], [1.315095, 1.287818, 1.926429], [1.349637, 4.002352, 1.887332], [9.446477, 4.036794, 1.975549], [4.001842, 4.022361, 1.926066], [6.726756, 1.390179, 1.927595], [2.650093, 2.657542, 3.743865], [2.712853, 5.284753, 3.796998], [5.36634, 2.703978, 4.009135], [8.06878, 0.010441, 3.736166], [8.068598, 2.636162, 3.772505], [2.970963, 6.237059, 13.498387], [7.776251, -0.80419, 13.491534], [7.227421, 3.004533, 13.500496], [9.405566, 1.369424, 13.746514], [3.522287, 2.435999, 13.49016], [7.533802, 1.114959, 11.680946], [1.606233, 2.192855, 11.679879], [9.143285, 3.246555, 11.680171], [3.213252, 4.324787, 11.678745], [5.376227, 2.71999, 11.640543], [9.40438, 1.379745, 9.770971], [3.477228, 2.447593, 9.770483], [2.960376, 6.198374, 9.769512], [7.789529, -0.751122, 9.770904], [7.273436, 2.993247, 9.770849], [3.212886, 4.3262, 7.861231], [8.067187, -2.643978, 7.901164], [7.532881, 1.120494, 7.861723], [1.607237, 2.198719, 7.862125], [9.14466, 3.251223, 7.862364], [7.778381, -0.790708, 6.047783], [7.228324, 3.023097, 6.05141], [9.399953, 1.372423, 5.791405], [3.521067, 2.442066, 6.041834], [2.966563, 6.24703, 6.045411], [2.724161, -0.008262, 15.779089], [8.033958, 5.376936, 15.780108], [5.37751, -0.024871, 15.775529], [5.369619, 2.698285, 15.529394], [5.381399, 5.405108, 15.778441], [4.042534, 1.344476, 17.597344], [6.72633, -1.357149, 17.595775], [4.02911, 6.725416, 17.597408], [6.709329, 4.02154, 17.596562], [4.022603, -1.335654, 17.62315], [5.375088, 2.686091, 0.005654], [5.364057, 5.356448, 0.007871], [2.682441, 0.003368, 0.008592], [8.065666, 5.367556, -0.020663], [5.394609, 0.01343, 0.003356], [6.700396, 4.021899, 1.934187], [4.076829, -1.359959, 1.883654], [4.045723, 1.341485, 1.919454], [6.708104, -1.336061, 1.925829], [4.062084, 6.710881, 1.929155], [8.005887, 5.399391, 3.78538], [5.377896, -0.013903, 3.751541], [8.097808, -2.658133, 4.041344], [5.389156, 5.402786, 3.74445], [2.733805, -0.021253, 3.74789], [5.657476, 0.863689, 13.49619], [5.089891, 4.571888, 13.489859], [1.856375, 0.316246, 13.498926], [4.035282, -1.318571, 13.748399], [8.895625, 5.121912, 13.492801], [4.846239, 6.48862, 11.679713], [6.979903, 4.879161, 11.67892], [3.770357, 0.5592, 11.679616], [5.900561, -1.050879, 11.677791], [8.061904, -2.653829, 11.640176], [4.03104, -1.307139, 9.770539], [8.851215, 5.136223, 9.769524], [5.646025, 0.824847, 9.7708], [5.101818, 4.620668, 9.770934], [1.900875, 0.306482, 9.772544], [5.90315, -1.043986, 7.859856], [5.373735, 2.725595, 7.8992], [4.846125, 6.491318, 7.862787], [6.979076, 4.885834, 7.861913], [3.772425, 0.564883, 7.860855], [5.086704, 4.578407, 6.043853], [1.865334, 0.323383, 6.044067], [4.020332, -1.296105, 5.818219], [8.903081, 5.126244, 6.04641], [5.659874, 0.872586, 6.037401]]}, "relaxed_by_dft_angstrom": {"symbols": ["Rh", "Rh", "Rh", "Rh", "Rh", "Rh", "Rh", "Rh", "Rh", "Rh", "Rh", "Rh", "Rh", "Rh", "Rh", "Rh", "Rh", "Sc", "Rh", "Rh", "Rh", "Rh", "Rh", "Rh", "Rh", "Rh", "Rh", "Rh", "Rh", "Rh", "Rh", "Rh", "Rh", "Rh", "Rh", "Rh", "Rh", "Rh", "Rh", "Rh", "Rh", "Rh", "Rh", "Rh", "Rh", "Rh", "Rh", "Rh", "Rh", "Rh", "Rh", "Rh", "Rh", "Rh", "Rh", "Rh", "Rh", "Rh", "Rh", "Rh", "Rh", "Rh", "Rh", "Rh", "Rh", "Rh", "Rh", "Rh", "Rh", "Rh", "Rh", "Rh", "Rh", "Rh", "Rh", "Rh", "Rh", "Rh", "Rh", "Rh", "Rh", "Rh", "Rh", "Rh", "Rh", "Rh", "Rh", "Rh", "Rh", "Rh", "Rh", "Rh", "Rh", "Rh", "Rh", "Rh", "Rh", "Rh", "Rh", "Rh"], "cell": [[8.060381, -2.686794, 0.0], [2.686794, 8.060381, 0.0], [0.0, 0.0, 19.503282]], "positions": [[8.090807, 2.678152, 15.782361], [2.655286, 2.680022, 15.775638], [2.689794, 5.340079, 15.777921], [8.065957, -2.683602, 15.538353], [8.06844, 0.028634, 15.781618], [9.417254, 4.027822, 17.612077], [4.056587, 4.000482, 17.581062], [6.703698, 1.335699, 17.586047], [1.346799, 1.352273, 17.590437], [1.349931, 4.028811, 17.633838], [0.009001, -0.006865, -0.00899], [8.050146, -0.018694, 0.009817], [8.049085, 2.690031, -0.001832], [2.697297, 2.660763, 0.006639], [2.70328, 5.365903, -0.005791], [1.310846, 1.283056, 1.925264], [1.347364, 4.003945, 1.891877], [9.442473, 4.031438, 1.994037], [3.996546, 4.020429, 1.922551], [6.730882, 1.388886, 1.9203], [2.651585, 2.648249, 3.740946], [2.713846, 5.276028, 3.802772], [5.367635, 2.696465, 3.998455], [8.066433, 0.00505, 3.734727], [8.056566, 2.627228, 3.77379], [2.970191, 6.238372, 13.499669], [7.777482, -0.800243, 13.490966], [7.2311, 3.007187, 13.499789], [9.405669, 1.37247, 13.743195], [3.521683, 2.441457, 13.489138], [7.534076, 1.118155, 11.680229], [1.607135, 2.194693, 11.678422], [9.143444, 3.250537, 11.678337], [3.214765, 4.328967, 11.678066], [5.3764, 2.723013, 11.641265], [9.404743, 1.382945, 9.771424], [3.476967, 2.450777, 9.769345], [2.961249, 6.200796, 9.767665], [7.789736, -0.747582, 9.770562], [7.27218, 2.997177, 9.768209], [3.213002, 4.328469, 7.858771], [8.06627, -2.640843, 7.897128], [7.532064, 1.125562, 7.860704], [1.605481, 2.201373, 7.861413], [9.146342, 3.254796, 7.861539], [7.778615, -0.784782, 6.04814], [7.233816, 3.03099, 6.05316], [9.398621, 1.37367, 5.801549], [3.518574, 2.445698, 6.03866], [2.970266, 6.250675, 6.044918], [2.723274, -0.008663, 15.780756], [8.034046, 5.374952, 15.783817], [5.37917, -0.026422, 15.775479], [5.370752, 2.694463, 15.531322], [5.380246, 5.401179, 15.781156], [4.042642, 1.341171, 17.60141], [6.727725, -1.36236, 17.595886], [4.026228, 6.723852, 17.598853], [6.711284, 4.018121, 17.598753], [4.015964, -1.33628, 17.62234], [5.375774, 2.68405, 0.005431], [5.361024, 5.356229, 0.009083], [2.681368, 0.000152, 0.01232], [8.069638, 5.357916, -0.016937], [5.396393, 0.008148, 0.003895], [6.700986, 4.02198, 1.93344], [4.081211, -1.367415, 1.885446], [4.045407, 1.336369, 1.91766], [6.712392, -1.345742, 1.92492], [4.05188, 6.707472, 1.932683], [8.006579, 5.397814, 3.787307], [5.378815, -0.016101, 3.748322], [8.102394, -2.663101, 4.022697], [5.387533, 5.394708, 3.741643], [2.733555, -0.027406, 3.745983], [5.65629, 0.865719, 13.496181], [5.091264, 4.578523, 13.488866], [1.859856, 0.319445, 13.498643], [4.037306, -1.312328, 13.740177], [8.895584, 5.126507, 13.493376], [4.846499, 6.491784, 11.680086], [6.98028, 4.881959, 11.679521], [3.771752, 0.562091, 11.677821], [5.902045, -1.04764, 11.675998], [8.062181, -2.650567, 11.641156], [4.032281, -1.305923, 9.768222], [8.852738, 5.139262, 9.767234], [5.644854, 0.828177, 9.769527], [5.102122, 4.623335, 9.769534], [1.901587, 0.308802, 9.770998], [5.904252, -1.039599, 7.858067], [5.371911, 2.728524, 7.894256], [4.847849, 6.494672, 7.860861], [6.979095, 4.88903, 7.860101], [3.772037, 0.569229, 7.859187], [5.084501, 4.584143, 6.041455], [1.867373, 0.328615, 6.043533], [4.02194, -1.289007, 5.821944], [8.901476, 5.134366, 6.048991], [5.661228, 0.875259, 6.033266]]}}], "run_times": ["r²SCAN equation of state in the DFT code (1 atoms): 7 s on 16 vCPUs (AMD EPYC).", "vibrations with the learned potential PET-OMat (108 atoms): 112 s on 16 vCPUs (AMD EPYC).", "search for sites, and vibrations, with the learned potential PET-OMat, 4 runs (88 to 108 atoms): 116 to 238 s each on 16 vCPUs (AMD EPYC, Intel Xeon).", "r²SCAN relaxation, 14 runs (88 to 108 atoms): 40 to 787 s each on 16 vCPUs (AMD EPYC, Intel Xeon).", "search for the boundary's structure with the learned potential PET-OMat, 3 runs (88 to 100 atoms): 59 to 96 s each on 16 vCPUs (AMD EPYC)."]}